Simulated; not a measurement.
{"material": "Li in Al at 800 K", "family": "solutes at the grain boundaries of a chip's metals", "design": {"metal": "Al", "solute": "Li", "kelvin": 800}, "subject": "A solute's segregation to high-angle grain boundaries of a metal", "method": "The DFT code: r²SCAN with PAW at 420 eV and Gaussian smearing of 0.2 eV, extrapolated to none, with spin where the host is Ni, and a starting spin on solutes that may keep one. One solute lies in a cube of 108 atoms, or at one of three high-angle boundaries in a periodic bicrystal of 88 to 100. The learned potential PET-OMat (or PET-MAD, for O and F in Ni) picks up to four sites at each, and DFT relaxes them. The boundaries' widths, the harmonic vibrations and the thermal expansion come from such a potential. White and Coghlan's isotherm combines the sites. Each energy is corrected, from DFT's stress, for the strain that the cell would release if the grain could swell or the boundary widen. The boundary's stiffness is the potential's.", "check_against_measurements": {"summary": "Fourteen pairs, eleven in Cu or Ni and one each in Al, Pt and Nb, were compared with tracer diffusion, Auger spectra, microanalysis and boundary energies (among them Divinski and co-workers' on Ag, Bi, Ge and Ni in Cu), whose methods can differ by 0.3 eV, and by 0.9 for Fe in Cu. The change between two solutes, which was tested only in Cu and Ni, was 0.28 eV off, against 0.46 for predicting no change (in Cu alone, 0.27 against 0.34), with 17 of 18 large changes in the right direction, and our values were on average 0.2 eV too strong, and up to 0.5, or 0.7 for Co in Nb, a metal that isn't offered because one of our boundaries in it is unsound. The measured values were about 0.6 of ours, so the error grows with the strength, and none stronger than −1.1 eV was checked outside Fe. In Fe, which isn't offered, ten pairs did worse than predicting no change (0.55 against 0.35). Six more pairs, whose measurements are probably only bounds, came out 0.2 to 0.7 eV stronger than those, and nothing checks a solute in Ag, the deepest site or the added volume. The clean boundaries' energies, which the reports print, failed a check against hot metals (0.92 J/m² in Cu, against 0.63).", "properties": {"free energy of segregation to the boundaries": {"bar": "missed, with an error in a change of 0.28 eV on the fourteen pairs that we picked after seeing the measurements and before calculating, which is just at the bar and beats the 0.46 of predicting no change, and of 0.47 eV, with 12 of 18 large changes in the right direction, under the rules as first written, where predicting no change gives 0.39", "least_change_taken_as_resolved": "0.55 eV"}}, "failed": {"a clean boundary's energy": "an error in a change of 0.60 in the logarithm, against a bar of 0.30 and 0.50 for predicting no change"}}, "limits": "Three ordered boundaries stand for a polycrystal's. The sites fill independently, so solutes neither attract nor repel one another, beyond their own images 7 to 10 Å away. Whether the solute would dissolve or precipitate isn't tested. A site is set aside if the boundary rebuilds around it and stays so without the solute. In the small cell one grain can slide about 1 Å towards a solute. Such sites are kept, and their number is rough. A solute with no preference comes out near −0.05 eV, since the sites that are counted can make several monolayers. A solute with spin starts from one state in each cell, and no lower one is sought. In test cells of non-magnetic metals, of which only Cu's had a grain boundary, other starts lowered none by more than 0.13 eV, except Co in Au (0.7 eV).", "values": [{"property": "volume that one dissolved atom adds", "value": 0.277, "unit": "Å³"}, {"property": "free energy of segregation to the boundaries", "value": -0.223, "unit": "eV"}, {"property": "segregation energy at the deepest site that was calculated", "value": -0.215, "unit": "eV"}], "free_energy_of_segregation_eV_by_kelvin": {"400": -0.169, "500": -0.182, "600": -0.195, "700": -0.209, "800": -0.223, "900": -0.237}, "report": "Al is fcc here, with a = 3.993 Å and a bulk modulus of 92 GPa.\nIn the grain, Li (in place of one Al, 12 neighbours at 2.82 Å and the next at 4.00) changes the volume by +0.28 Å³, or +2% of one Al atom's. The learned potential PET-OMat relaxed that cell, and r²SCAN's forces on it were too small to ask for a further step.\nThe energy to move one Li from the grain to each site, without vibrations, so that a negative one attracts it. The learned potential PET-OMat picked and first relaxed these sites, and r²SCAN in the DFT code relaxed them further wherever its forces asked for that. A site's number names a place in that clean boundary, and is the same for every solute in this metal. Its count can take in other sites that are nearly alike.\n  Σ5(210) tilt, clean 0.66 J/m² at 0 K:\n    -0.14 eV, counted as 5.6 sites/nm² (in place of one Al, 0.0 Å from site 2, 12 neighbours at 2.95–3.04 Å and the next at 3.99)\n    -0.09 eV, counted as 22.4 sites/nm² (in place of one Al, 0.0 Å from site 4, 12 neighbours at 2.71–3.05 Å and the next at 3.94)\n    -0.03 eV, counted as 11.2 sites/nm² (in place of one Al, 0.1 Å from site 3, 11 neighbours at 2.74–2.98 Å and the next at 3.84)\n    +0.16 eV, counted as 5.6 sites/nm² (interstitial, 11 neighbours at 2.49–3.26 Å and the next at 4.01)\n  Σ9(221) tilt, clean 0.61 J/m² at 0 K:\n    -0.22 eV, counted as 4.2 sites/nm² (in place of one Al, 0.3 Å from site 4, with like sites only 2.82 Å apart, 14 neighbours at 2.84–3.36 Å and the next at 4.25)\n    -0.18 eV, counted as 4.2 sites/nm² (in place of one Al, 0.4 Å from site 5, with like sites only 2.82 Å apart, 14 neighbours at 2.84–3.32 Å and the next at 4.32)\n    +0.04 eV, counted as 16.7 sites/nm² (in place of one Al, 0.0 Å from site 9, with like sites only 2.82 Å apart, 12 neighbours at 2.75–2.89 Å and the next at 3.94)\n  Σ5(100) twist, clean 0.49 J/m² at 0 K:\n    -0.05 eV, counted as 5.0 sites/nm² (in place of one Al, 0.0 Å from site 2, 12 neighbours at 2.89–2.95 Å and the next at 3.97)\n    -0.05 eV, counted as 20.1 sites/nm² (in place of one Al, 0.0 Å from site 3, with like sites only 2.79 Å apart, 12 neighbours at 2.74–2.96 Å and the next at 3.95)\n    +0.04 eV, counted as 2.5 sites/nm² (in place of one Al, 0.0 Å from site 5, 12 neighbours at 2.82 Å and the next at 3.98)\nTo the three boundaries together, at 800 K and a quarter of a monolayer, the free energy of segregation is -0.22 eV. It would be -0.14 without the vibrations and thermal expansion, which are the learned potential's, on the structures that it relaxed.\nThe isotherm gives every solute a lone atom's energy, even on neighbouring sites. If only every second one could fill where like sites are marked as close, and no site but those listed, the free energy would be -0.17 eV.", "cells": [{"cell": "clean grain", "dft_version": "0.2.0", "k_mesh": [8, 8, 8], "energy_eV": -58364.29508489518, "stress_GPa": [[-0.036, 0.0, -0.0], [0.0, -0.036, 0.0], [-0.0, 0.0, -0.036]], "total_site_moment_bohr_magnetons": 0.0, "start_made_by": "the ideal lattice", "start_angstrom": {"symbols": ["Al", "Al", "Al", "Al", "Al", "Al", "Al", "Al", "Al", "Al", "Al", "Al", "Al", "Al", "Al", "Al", "Al", "Al", "Al", "Al", "Al", "Al", "Al", "Al", "Al", "Al", "Al", "Al", "Al", "Al", "Al", "Al", "Al", "Al", "Al", "Al", "Al", "Al", "Al", "Al", "Al", "Al", "Al", "Al", "Al", "Al", "Al", "Al", "Al", "Al", "Al", "Al", "Al", "Al", "Al", "Al", "Al", "Al", "Al", "Al", "Al", "Al", "Al", "Al", "Al", "Al", "Al", "Al", "Al", "Al", "Al", "Al", "Al", "Al", "Al", "Al", "Al", "Al", "Al", "Al", "Al", "Al", "Al", "Al", "Al", "Al", "Al", "Al", "Al", "Al", "Al", "Al", "Al", "Al", "Al", "Al", "Al", "Al", "Al", "Al", "Al", "Al", "Al", "Al", "Al", "Al", "Al", "Al"], "cell": [[11.9796, 0.0, 0.0], [0.0, 11.9796, 0.0], [0.0, 0.0, 11.9796]], "positions": [[0.0, 0.0, 0.0], [0.0, 1.9966, 1.9966], [1.9966, 0.0, 1.9966], [1.9966, 1.9966, 0.0], [0.0, 0.0, 3.9932], [0.0, 1.9966, 5.9898], [1.9966, 0.0, 5.9898], [1.9966, 1.9966, 3.9932], [0.0, 0.0, 7.9864], [0.0, 1.9966, 9.983], [1.9966, 0.0, 9.983], [1.9966, 1.9966, 7.9864], [0.0, 3.9932, 0.0], [0.0, 5.9898, 1.9966], [1.9966, 3.9932, 1.9966], [1.9966, 5.9898, 0.0], [0.0, 3.9932, 3.9932], [0.0, 5.9898, 5.9898], [1.9966, 3.9932, 5.9898], [1.9966, 5.9898, 3.9932], [0.0, 3.9932, 7.9864], [0.0, 5.9898, 9.983], [1.9966, 3.9932, 9.983], [1.9966, 5.9898, 7.9864], [0.0, 7.9864, 0.0], [0.0, 9.983, 1.9966], [1.9966, 7.9864, 1.9966], [1.9966, 9.983, 0.0], [0.0, 7.9864, 3.9932], [0.0, 9.983, 5.9898], [1.9966, 7.9864, 5.9898], [1.9966, 9.983, 3.9932], [0.0, 7.9864, 7.9864], [0.0, 9.983, 9.983], [1.9966, 7.9864, 9.983], [1.9966, 9.983, 7.9864], [3.9932, 0.0, 0.0], [3.9932, 1.9966, 1.9966], [5.9898, 0.0, 1.9966], [5.9898, 1.9966, 0.0], [3.9932, 0.0, 3.9932], [3.9932, 1.9966, 5.9898], [5.9898, 0.0, 5.9898], [5.9898, 1.9966, 3.9932], [3.9932, 0.0, 7.9864], [3.9932, 1.9966, 9.983], [5.9898, 0.0, 9.983], [5.9898, 1.9966, 7.9864], [3.9932, 3.9932, 0.0], [3.9932, 5.9898, 1.9966], [5.9898, 3.9932, 1.9966], [5.9898, 5.9898, 0.0], [3.9932, 3.9932, 3.9932], [3.9932, 5.9898, 5.9898], [5.9898, 3.9932, 5.9898], [5.9898, 5.9898, 3.9932], [3.9932, 3.9932, 7.9864], [3.9932, 5.9898, 9.983], [5.9898, 3.9932, 9.983], [5.9898, 5.9898, 7.9864], [3.9932, 7.9864, 0.0], [3.9932, 9.983, 1.9966], [5.9898, 7.9864, 1.9966], [5.9898, 9.983, 0.0], [3.9932, 7.9864, 3.9932], [3.9932, 9.983, 5.9898], [5.9898, 7.9864, 5.9898], [5.9898, 9.983, 3.9932], [3.9932, 7.9864, 7.9864], [3.9932, 9.983, 9.983], [5.9898, 7.9864, 9.983], [5.9898, 9.983, 7.9864], [7.9864, 0.0, 0.0], [7.9864, 1.9966, 1.9966], [9.983, 0.0, 1.9966], [9.983, 1.9966, 0.0], [7.9864, 0.0, 3.9932], [7.9864, 1.9966, 5.9898], [9.983, 0.0, 5.9898], [9.983, 1.9966, 3.9932], [7.9864, 0.0, 7.9864], [7.9864, 1.9966, 9.983], [9.983, 0.0, 9.983], [9.983, 1.9966, 7.9864], [7.9864, 3.9932, 0.0], [7.9864, 5.9898, 1.9966], [9.983, 3.9932, 1.9966], [9.983, 5.9898, 0.0], [7.9864, 3.9932, 3.9932], [7.9864, 5.9898, 5.9898], [9.983, 3.9932, 5.9898], [9.983, 5.9898, 3.9932], [7.9864, 3.9932, 7.9864], [7.9864, 5.9898, 9.983], [9.983, 3.9932, 9.983], [9.983, 5.9898, 7.9864], [7.9864, 7.9864, 0.0], [7.9864, 9.983, 1.9966], [9.983, 7.9864, 1.9966], [9.983, 9.983, 0.0], [7.9864, 7.9864, 3.9932], [7.9864, 9.983, 5.9898], [9.983, 7.9864, 5.9898], [9.983, 9.983, 3.9932], [7.9864, 7.9864, 7.9864], [7.9864, 9.983, 9.983], [9.983, 7.9864, 9.983], [9.983, 9.983, 7.9864]]}, "relaxed_by_dft_angstrom": {"symbols": ["Al", "Al", "Al", "Al", "Al", "Al", "Al", "Al", "Al", "Al", "Al", "Al", "Al", "Al", "Al", "Al", "Al", "Al", "Al", "Al", "Al", "Al", "Al", "Al", "Al", "Al", "Al", "Al", "Al", "Al", "Al", "Al", "Al", "Al", "Al", "Al", "Al", "Al", "Al", "Al", "Al", "Al", "Al", "Al", "Al", "Al", "Al", "Al", "Al", "Al", "Al", "Al", "Al", "Al", "Al", "Al", "Al", "Al", "Al", "Al", "Al", "Al", "Al", "Al", "Al", "Al", "Al", "Al", "Al", "Al", "Al", "Al", "Al", "Al", "Al", "Al", "Al", "Al", "Al", "Al", "Al", "Al", "Al", "Al", "Al", "Al", "Al", "Al", "Al", "Al", "Al", "Al", "Al", "Al", "Al", "Al", "Al", "Al", "Al", "Al", "Al", "Al", "Al", "Al", "Al", "Al", "Al", "Al"], "cell": [[11.9796, 0.0, 0.0], [0.0, 11.9796, 0.0], [0.0, 0.0, 11.9796]], "positions": [[0.0, 0.0, -0.0], [0.0, 1.9966, 1.9966], [1.9966, 0.0, 1.9966], [1.9966, 1.9966, -0.0], [0.0, 0.0, 3.9932], [0.0, 1.9966, 5.9898], [1.9966, 0.0, 5.9898], [1.9966, 1.9966, 3.9932], [0.0, 0.0, 7.9864], [0.0, 1.9966, 9.983], [1.9966, 0.0, 9.983], [1.9966, 1.9966, 7.9864], [0.0, 3.9932, -0.0], [0.0, 5.9898, 1.9966], [1.9966, 3.9932, 1.9966], [1.9966, 5.9898, -0.0], [0.0, 3.9932, 3.9932], [0.0, 5.9898, 5.9898], [1.9966, 3.9932, 5.9898], [1.9966, 5.9898, 3.9932], [0.0, 3.9932, 7.9864], [0.0, 5.9898, 9.983], [1.9966, 3.9932, 9.983], [1.9966, 5.9898, 7.9864], [0.0, 7.9864, -0.0], [0.0, 9.983, 1.9966], [1.9966, 7.9864, 1.9966], [1.9966, 9.983, -0.0], [0.0, 7.9864, 3.9932], [0.0, 9.983, 5.9898], [1.9966, 7.9864, 5.9898], [1.9966, 9.983, 3.9932], [0.0, 7.9864, 7.9864], [0.0, 9.983, 9.983], [1.9966, 7.9864, 9.983], [1.9966, 9.983, 7.9864], [3.9932, 0.0, -0.0], [3.9932, 1.9966, 1.9966], [5.9898, 0.0, 1.9966], [5.9898, 1.9966, -0.0], [3.9932, 0.0, 3.9932], [3.9932, 1.9966, 5.9898], [5.9898, 0.0, 5.9898], [5.9898, 1.9966, 3.9932], [3.9932, 0.0, 7.9864], [3.9932, 1.9966, 9.983], [5.9898, 0.0, 9.983], [5.9898, 1.9966, 7.9864], [3.9932, 3.9932, -0.0], [3.9932, 5.9898, 1.9966], [5.9898, 3.9932, 1.9966], [5.9898, 5.9898, -0.0], [3.9932, 3.9932, 3.9932], [3.9932, 5.9898, 5.9898], [5.9898, 3.9932, 5.9898], [5.9898, 5.9898, 3.9932], [3.9932, 3.9932, 7.9864], [3.9932, 5.9898, 9.983], [5.9898, 3.9932, 9.983], [5.9898, 5.9898, 7.9864], [3.9932, 7.9864, -0.0], [3.9932, 9.983, 1.9966], [5.9898, 7.9864, 1.9966], [5.9898, 9.983, -0.0], [3.9932, 7.9864, 3.9932], [3.9932, 9.983, 5.9898], [5.9898, 7.9864, 5.9898], [5.9898, 9.983, 3.9932], [3.9932, 7.9864, 7.9864], [3.9932, 9.983, 9.983], [5.9898, 7.9864, 9.983], [5.9898, 9.983, 7.9864], [7.9864, 0.0, -0.0], [7.9864, 1.9966, 1.9966], [9.983, 0.0, 1.9966], [9.983, 1.9966, -0.0], [7.9864, 0.0, 3.9932], [7.9864, 1.9966, 5.9898], [9.983, 0.0, 5.9898], [9.983, 1.9966, 3.9932], [7.9864, 0.0, 7.9864], [7.9864, 1.9966, 9.983], [9.983, 0.0, 9.983], [9.983, 1.9966, 7.9864], [7.9864, 3.9932, -0.0], [7.9864, 5.9898, 1.9966], [9.983, 3.9932, 1.9966], [9.983, 5.9898, -0.0], [7.9864, 3.9932, 3.9932], [7.9864, 5.9898, 5.9898], [9.983, 3.9932, 5.9898], [9.983, 5.9898, 3.9932], [7.9864, 3.9932, 7.9864], [7.9864, 5.9898, 9.983], [9.983, 3.9932, 9.983], [9.983, 5.9898, 7.9864], [7.9864, 7.9864, -0.0], [7.9864, 9.983, 1.9966], [9.983, 7.9864, 1.9966], [9.983, 9.983, -0.0], [7.9864, 7.9864, 3.9932], [7.9864, 9.983, 5.9898], [9.983, 7.9864, 5.9898], [9.983, 9.983, 3.9932], [7.9864, 7.9864, 7.9864], [7.9864, 9.983, 9.983], [9.983, 7.9864, 9.983], [9.983, 9.983, 7.9864]]}}, {"cell": "grain with one Li", "site": "in place of one Al, 12 neighbours at 2.82 Å and the next at 4.00", "energy_from_the_grain_eV": 0.0, "k_mesh": [8, 8, 8], "energy_eV": -58029.26428348067, "stress_GPa": [[-0.0508, 0.0, -0.0], [0.0, -0.0508, -0.0], [-0.0, -0.0, -0.0508]], "total_site_moment_bohr_magnetons": 0.0, "start_made_by": "relaxation in the learned potential PET-OMat", "start_angstrom": {"symbols": ["Li", "Al", "Al", "Al", "Al", "Al", "Al", "Al", "Al", "Al", "Al", "Al", "Al", "Al", "Al", "Al", "Al", "Al", "Al", "Al", "Al", "Al", "Al", "Al", "Al", "Al", "Al", "Al", "Al", "Al", "Al", "Al", "Al", "Al", "Al", "Al", "Al", "Al", "Al", "Al", "Al", "Al", "Al", "Al", "Al", "Al", "Al", "Al", "Al", "Al", "Al", "Al", "Al", "Al", "Al", "Al", "Al", "Al", "Al", "Al", "Al", "Al", "Al", "Al", "Al", "Al", "Al", "Al", "Al", "Al", "Al", "Al", "Al", "Al", "Al", "Al", "Al", "Al", "Al", "Al", "Al", "Al", "Al", "Al", "Al", "Al", "Al", "Al", "Al", "Al", "Al", "Al", "Al", "Al", "Al", "Al", "Al", "Al", "Al", "Al", "Al", "Al", "Al", "Al", "Al", "Al", "Al", "Al"], "cell": [[11.9796, 0.0, 0.0], [0.0, 11.9796, 0.0], [0.0, 0.0, 11.9796]], "positions": [[0.001141, 0.002503, 0.005775], [0.001141, 1.996249, 1.999522], [1.994888, 0.002503, 1.999522], [1.994888, 1.996249, 0.005775], [0.001141, 0.002503, 4.004066], [0.001141, 2.00017, 5.995575], [1.998808, 0.002503, 5.995575], [1.998991, 2.000353, 4.001991], [0.001141, 0.002503, 7.987084], [0.001141, 1.996249, 9.991629], [1.994888, 0.002503, 9.991629], [1.998991, 2.000353, 7.98916], [0.001141, 4.000794, 0.005775], [0.001141, 5.992303, 2.003442], [1.998991, 3.998719, 2.003625], [1.998808, 5.992303, 0.005775], [0.001141, 3.993333, 3.996605], [0.001141, 5.992303, 5.995575], [1.996375, 3.996156, 5.995575], [1.996375, 5.992303, 3.999428], [0.001141, 3.993333, 7.994545], [0.001141, 5.992303, 9.987708], [1.998991, 3.998719, 9.987525], [1.996375, 5.992303, 7.991722], [0.001141, 7.983812, 0.005775], [0.001141, 9.988357, 1.999522], [1.998991, 7.985888, 2.003625], [1.994888, 9.988357, 0.005775], [0.001141, 7.991273, 3.996605], [0.001141, 9.984436, 5.995575], [1.996375, 7.98845, 5.995575], [1.998991, 9.984253, 4.001991], [0.001141, 7.991273, 7.994545], [0.001141, 9.988357, 9.991629], [1.998991, 7.985888, 9.987525], [1.998991, 9.984253, 7.98916], [3.999433, 0.002503, 0.005775], [3.997357, 2.000353, 2.003625], [5.990941, 0.002503, 2.003442], [5.990941, 2.00017, 0.005775], [3.991971, 0.002503, 3.996605], [3.994794, 1.997737, 5.995575], [5.990941, 0.002503, 5.995575], [5.990941, 1.997737, 3.999428], [3.991971, 0.002503, 7.994545], [3.997357, 2.000353, 9.987525], [5.990941, 0.002503, 9.987708], [5.990941, 1.997737, 7.991722], [3.991971, 3.993333, 0.005775], [3.994794, 5.992303, 2.001009], [5.990941, 3.996156, 2.001009], [5.990941, 5.992303, 0.005775], [3.994473, 3.995834, 3.999106], [3.994119, 5.992303, 5.995575], [5.990941, 3.995481, 5.995575], [5.990941, 5.992303, 3.998753], [3.994473, 3.995834, 7.992044], [3.994794, 5.992303, 9.990141], [5.990941, 3.996156, 9.990141], [5.990941, 5.992303, 7.992397], [3.991971, 7.991273, 0.005775], [3.997357, 9.984253, 2.003625], [5.990941, 7.98845, 2.001009], [5.990941, 9.984436, 0.005775], [3.994473, 7.988772, 3.999106], [3.994794, 9.986869, 5.995575], [5.990941, 7.989125, 5.995575], [5.990941, 9.986869, 3.999428], [3.994473, 7.988772, 7.992044], [3.997357, 9.984253, 9.987525], [5.990941, 7.98845, 9.990141], [5.990941, 9.986869, 7.991722], [7.98245, 0.002503, 0.005775], [7.984526, 2.000353, 2.003625], [9.986995, 0.002503, 1.999522], [9.986995, 1.996249, 0.005775], [7.989912, 0.002503, 3.996605], [7.987089, 1.997737, 5.995575], [9.983074, 0.002503, 5.995575], [9.982891, 2.000353, 4.001991], [7.989912, 0.002503, 7.994545], [7.984526, 2.000353, 9.987525], [9.986995, 0.002503, 9.991629], [9.982891, 2.000353, 7.98916], [7.989912, 3.993333, 0.005775], [7.987089, 5.992303, 2.001009], [9.982891, 3.998719, 2.003625], [9.983074, 5.992303, 0.005775], [7.98741, 3.995834, 3.999106], [7.987764, 5.992303, 5.995575], [9.985507, 3.996156, 5.995575], [9.985507, 5.992303, 3.999428], [7.98741, 3.995834, 7.992044], [7.987089, 5.992303, 9.990141], [9.982891, 3.998719, 9.987525], [9.985507, 5.992303, 7.991722], [7.989912, 7.991273, 0.005775], [7.984526, 9.984253, 2.003625], [9.982891, 7.985888, 2.003625], [9.986995, 9.988357, 0.005775], [7.98741, 7.988772, 3.999106], [7.987089, 9.986869, 5.995575], [9.985507, 7.98845, 5.995575], [9.982891, 9.984253, 4.001991], [7.98741, 7.988772, 7.992044], [7.984526, 9.984253, 9.987525], [9.982891, 7.985888, 9.987525], [9.982891, 9.984253, 7.98916]]}, "relaxed_by_dft_angstrom": {"symbols": ["Li", "Al", "Al", "Al", "Al", "Al", "Al", "Al", "Al", "Al", "Al", "Al", "Al", "Al", "Al", "Al", "Al", "Al", "Al", "Al", "Al", "Al", "Al", "Al", "Al", "Al", "Al", "Al", "Al", "Al", "Al", "Al", "Al", "Al", "Al", "Al", "Al", "Al", "Al", "Al", "Al", "Al", "Al", "Al", "Al", "Al", "Al", "Al", "Al", "Al", "Al", "Al", "Al", "Al", "Al", "Al", "Al", "Al", "Al", "Al", "Al", "Al", "Al", "Al", "Al", "Al", "Al", "Al", "Al", "Al", "Al", "Al", "Al", "Al", "Al", "Al", "Al", "Al", "Al", "Al", "Al", "Al", "Al", "Al", "Al", "Al", "Al", "Al", "Al", "Al", "Al", "Al", "Al", "Al", "Al", "Al", "Al", "Al", "Al", "Al", "Al", "Al", "Al", "Al", "Al", "Al", "Al", "Al"], "cell": [[11.9796, 0.0, 0.0], [0.0, 11.9796, 0.0], [0.0, 0.0, 11.9796]], "positions": [[0.001141, 0.002503, 0.005775], [0.001141, 1.996249, 1.999521], [1.994888, 0.002503, 1.999521], [1.994888, 1.996249, 0.005775], [0.001141, 0.002503, 4.004066], [0.001141, 2.00017, 5.995575], [1.998808, 0.002503, 5.995575], [1.998991, 2.000353, 4.001991], [0.001141, 0.002503, 7.987084], [0.001141, 1.996249, 9.991629], [1.994888, 0.002503, 9.991629], [1.998991, 2.000353, 7.98916], [0.001141, 4.000794, 0.005775], [0.001141, 5.992303, 2.003442], [1.998991, 3.998719, 2.003625], [1.998808, 5.992303, 0.005775], [0.001141, 3.993333, 3.996605], [0.001141, 5.992303, 5.995575], [1.996375, 3.996156, 5.995575], [1.996375, 5.992303, 3.999428], [0.001141, 3.993333, 7.994545], [0.001141, 5.992303, 9.987708], [1.998991, 3.998719, 9.987525], [1.996375, 5.992303, 7.991722], [0.001141, 7.983812, 0.005775], [0.001141, 9.988357, 1.999521], [1.998991, 7.985888, 2.003625], [1.994888, 9.988357, 0.005775], [0.001141, 7.991273, 3.996605], [0.001141, 9.984436, 5.995575], [1.996375, 7.98845, 5.995575], [1.998991, 9.984253, 4.001991], [0.001141, 7.991273, 7.994545], [0.001141, 9.988357, 9.991629], [1.998991, 7.985888, 9.987525], [1.998991, 9.984253, 7.98916], [3.999432, 0.002503, 0.005775], [3.997357, 2.000353, 2.003625], [5.990941, 0.002503, 2.003442], [5.990941, 2.00017, 0.005775], [3.991971, 0.002503, 3.996605], [3.994794, 1.997737, 5.995575], [5.990941, 0.002503, 5.995575], [5.990941, 1.997737, 3.999428], [3.991971, 0.002503, 7.994545], [3.997357, 2.000353, 9.987525], [5.990941, 0.002503, 9.987708], [5.990941, 1.997737, 7.991722], [3.991971, 3.993333, 0.005775], [3.994794, 5.992303, 2.001009], [5.990941, 3.996156, 2.001009], [5.990941, 5.992303, 0.005775], [3.994472, 3.995834, 3.999106], [3.994119, 5.992303, 5.995575], [5.990941, 3.995481, 5.995575], [5.990941, 5.992303, 3.998753], [3.994472, 3.995834, 7.992044], [3.994794, 5.992303, 9.990141], [5.990941, 3.996156, 9.990141], [5.990941, 5.992303, 7.992397], [3.991971, 7.991273, 0.005775], [3.997357, 9.984253, 2.003625], [5.990941, 7.98845, 2.001009], [5.990941, 9.984436, 0.005775], [3.994472, 7.988772, 3.999106], [3.994794, 9.986869, 5.995575], [5.990941, 7.989125, 5.995575], [5.990941, 9.986869, 3.999428], [3.994472, 7.988772, 7.992044], [3.997357, 9.984253, 9.987525], [5.990941, 7.98845, 9.990141], [5.990941, 9.986869, 7.991722], [7.98245, 0.002503, 0.005775], [7.984526, 2.000353, 2.003625], [9.986995, 0.002503, 1.999521], [9.986995, 1.996249, 0.005775], [7.989911, 0.002503, 3.996605], [7.987088, 1.997737, 5.995575], [9.983074, 0.002503, 5.995575], [9.982891, 2.000353, 4.001991], [7.989911, 0.002503, 7.994545], [7.984526, 2.000353, 9.987525], [9.986995, 0.002503, 9.991629], [9.982891, 2.000353, 7.98916], [7.989911, 3.993333, 0.005775], [7.987088, 5.992303, 2.001009], [9.982891, 3.998719, 2.003625], [9.983074, 5.992303, 0.005775], [7.98741, 3.995834, 3.999106], [7.987763, 5.992303, 5.995575], [9.985507, 3.996156, 5.995575], [9.985507, 5.992303, 3.999428], [7.98741, 3.995834, 7.992044], [7.987088, 5.992303, 9.990141], [9.982891, 3.998719, 9.987525], [9.985507, 5.992303, 7.991722], [7.989911, 7.991273, 0.005775], [7.984526, 9.984253, 2.003625], [9.982891, 7.985888, 2.003625], [9.986995, 9.988357, 0.005775], [7.98741, 7.988772, 3.999106], [7.987088, 9.986869, 5.995575], [9.985507, 7.98845, 5.995575], [9.982891, 9.984253, 4.001991], [7.98741, 7.988772, 7.992044], [7.984526, 9.984253, 9.987525], [9.982891, 7.985888, 9.987525], [9.982891, 9.984253, 7.98916]]}}, {"cell": "clean Σ5(210) tilt boundary", "dft_version": "0.2.0", "k_mesh": [6, 6, 3], "energy_eV": -47550.19484533505, "stress_GPa": [[1.1474, -0.0081, -0.0305], [-0.0081, 1.0438, -0.0202], [-0.0305, -0.0202, -0.1638]], "total_site_moment_bohr_magnetons": 0.0, "start_made_by": "relaxation in the learned potential PET-OMat", "start_angstrom": {"symbols": ["Al", "Al", "Al", "Al", "Al", "Al", "Al", "Al", "Al", "Al", "Al", "Al", "Al", "Al", "Al", "Al", "Al", "Al", "Al", "Al", "Al", "Al", "Al", "Al", "Al", "Al", "Al", "Al", "Al", "Al", "Al", "Al", "Al", "Al", "Al", "Al", "Al", "Al", "Al", "Al", "Al", "Al", "Al", "Al", "Al", "Al", "Al", "Al", "Al", "Al", "Al", "Al", "Al", "Al", "Al", "Al", "Al", "Al", "Al", "Al", "Al", "Al", "Al", "Al", "Al", "Al", "Al", "Al", "Al", "Al", "Al", "Al", "Al", "Al", "Al", "Al", "Al", "Al", "Al", "Al", "Al", "Al", "Al", "Al", "Al", "Al", "Al", "Al"], "cell": [[7.9864, 0.0, 0.0], [0.0, 8.929067, 0.0], [1.963323, -0.967316, 20.647925]], "positions": [[3.969121, 7.983656, 16.327994], [3.970422, 5.319845, 17.03033], [1.972177, 7.093885, 17.963649], [1.97211, 4.444408, 18.904418], [3.968736, 6.201106, 19.753597], [9.958331, -0.945847, 20.659217], [2.005004, 1.803582, 0.916911], [4.00163, 3.560279, 1.76609], [4.001562, 0.910802, 2.706859], [2.003317, 2.684842, 3.640178], [2.004619, 0.021032, 4.342514], [1.979569, 6.159783, 15.052795], [3.98274, 8.010216, 13.777139], [1.985715, 0.882248, 13.066823], [1.986866, 7.1207, 12.142896], [3.984285, 0.014464, 11.191094], [7.97837, 6.23461, 10.335254], [1.989455, 7.990224, 9.479414], [3.986874, 0.883988, 8.527612], [3.988024, 7.122439, 7.603685], [1.990999, -0.005528, 6.893369], [3.99417, 1.844905, 5.617713], [5.965721, 3.519122, 16.327994], [5.967022, 0.855312, 17.03033], [3.968777, 2.629352, 17.963649], [3.96871, -0.020125, 18.904418], [5.965336, 1.736572, 19.753597], [3.968531, 3.518686, 20.659217], [4.001604, 6.268115, 0.916911], [5.99823, 8.024813, 1.76609], [5.998162, 5.375336, 2.706859], [3.999917, 7.149376, 3.640178], [4.001219, 4.485565, 4.342514], [3.976169, 1.695249, 15.052795], [5.97934, 3.545683, 13.777139], [3.982315, 5.346782, 13.066823], [3.983466, 2.656167, 12.142896], [5.980885, 4.478997, 11.191094], [1.98857, 1.770077, 10.335254], [3.986055, 3.52569, 9.479414], [5.983474, 5.348521, 8.527612], [5.984624, 2.657906, 7.603685], [3.987599, 4.459005, 6.893369], [5.99077, 6.309438, 5.617713], [7.962321, 7.983656, 16.327994], [7.963622, 5.319845, 17.03033], [5.965377, 7.093885, 17.963649], [5.96531, 4.444408, 18.904418], [7.961936, 6.201106, 19.753597], [5.965131, -0.945847, 20.659217], [5.998204, 1.803582, 0.916911], [7.99483, 3.560279, 1.76609], [7.994762, 0.910802, 2.706859], [5.996517, 2.684842, 3.640178], [5.997819, 0.021032, 4.342514], [5.972769, 6.159783, 15.052795], [7.97594, 8.010216, 13.777139], [5.978915, 0.882248, 13.066823], [5.980066, 7.1207, 12.142896], [7.977485, 0.014464, 11.191094], [3.98517, 6.23461, 10.335254], [5.982655, 7.990224, 9.479414], [7.980074, 0.883988, 8.527612], [7.981224, 7.122439, 7.603685], [5.984199, -0.005528, 6.893369], [7.98737, 1.844905, 5.617713], [1.972521, 3.519122, 16.327994], [1.973822, 0.855312, 17.03033], [7.961977, 2.629352, 17.963649], [7.96191, -0.020125, 18.904418], [1.972136, 1.736572, 19.753597], [7.961731, 3.518686, 20.659217], [7.994804, 6.268115, 0.916911], [2.00503, 8.024813, 1.76609], [2.004962, 5.375336, 2.706859], [7.993117, 7.149376, 3.640178], [7.994419, 4.485565, 4.342514], [7.969369, 1.695249, 15.052795], [1.98614, 3.545683, 13.777139], [7.975515, 5.346782, 13.066823], [7.976666, 2.656167, 12.142896], [1.987685, 4.478997, 11.191094], [5.98177, 1.770077, 10.335254], [7.979255, 3.52569, 9.479414], [1.990274, 5.348521, 8.527612], [1.991424, 2.657906, 7.603685], [7.980799, 4.459005, 6.893369], [1.99757, 6.309438, 5.617713]]}, "relaxed_by_dft_angstrom": {"symbols": ["Al", "Al", "Al", "Al", "Al", "Al", "Al", "Al", "Al", "Al", "Al", "Al", "Al", "Al", "Al", "Al", "Al", "Al", "Al", "Al", "Al", "Al", "Al", "Al", "Al", "Al", "Al", "Al", "Al", "Al", "Al", "Al", "Al", "Al", "Al", "Al", "Al", "Al", "Al", "Al", "Al", "Al", "Al", "Al", "Al", "Al", "Al", "Al", "Al", "Al", "Al", "Al", "Al", "Al", "Al", "Al", "Al", "Al", "Al", "Al", "Al", "Al", "Al", "Al", "Al", "Al", "Al", "Al", "Al", "Al", "Al", "Al", "Al", "Al", "Al", "Al", "Al", "Al", "Al", "Al", "Al", "Al", "Al", "Al", "Al", "Al", "Al", "Al"], "cell": [[7.9864, 0.0, 0.0], [0.0, 8.929067, 0.0], [1.963323, -0.967316, 20.647925]], "positions": [[3.97259, 7.97898, 16.325213], [3.972203, 5.308927, 17.015453], [1.974022, 7.07277, 17.953382], [1.972997, 4.421212, 18.898987], [3.969067, 6.188509, 19.753048], [9.958331, -0.945848, 20.659217], [2.004673, 1.816178, 0.91746], [4.000743, 3.583476, 1.771521], [3.999718, 0.931918, 2.717126], [2.001537, 2.695761, 3.655055], [2.00115, 0.025707, 4.345295], [1.978063, 6.17674, 15.056726], [3.980667, 8.007582, 13.782592], [1.9841, 0.87279, 13.089037], [1.985766, 7.104908, 12.143829], [3.983712, 0.001213, 11.19996], [7.97837, 6.234611, 10.335254], [1.990027, 8.003474, 9.470548], [3.987973, 0.89978, 8.526679], [3.98964, 7.131898, 7.581471], [1.993072, -0.002894, 6.887916], [3.995676, 1.827947, 5.613782], [5.96919, 3.514447, 16.325213], [5.968803, 0.844393, 17.015453], [3.970622, 2.608236, 17.953382], [3.969597, -0.043322, 18.898987], [5.965667, 1.723976, 19.753048], [3.968531, 3.518686, 20.659217], [4.001273, 6.280712, 0.91746], [5.997343, 8.04801, 1.771521], [5.996318, 5.396451, 2.717126], [3.998137, 7.160294, 3.655055], [3.99775, 4.490241, 4.345295], [3.974663, 1.712207, 15.056726], [5.977267, 3.543048, 13.782592], [3.9807, 5.337323, 13.089037], [3.982366, 2.640374, 12.143829], [5.980312, 4.465747, 11.19996], [1.98857, 1.770077, 10.335254], [3.986627, 3.538941, 9.470548], [5.984573, 5.364313, 8.526679], [5.98624, 2.667364, 7.581471], [3.989672, 4.461639, 6.887916], [5.992276, 6.292481, 5.613782], [7.96579, 7.97898, 16.325213], [7.965403, 5.308927, 17.015453], [5.967222, 7.07277, 17.953382], [5.966197, 4.421212, 18.898987], [7.962267, 6.188509, 19.753048], [5.965131, -0.945848, 20.659217], [5.997873, 1.816178, 0.91746], [7.993943, 3.583476, 1.771521], [7.992918, 0.931918, 2.717126], [5.994737, 2.695761, 3.655055], [5.99435, 0.025707, 4.345295], [5.971263, 6.17674, 15.056726], [7.973867, 8.007582, 13.782592], [5.9773, 0.87279, 13.089037], [5.978966, 7.104908, 12.143829], [7.976912, 0.001213, 11.19996], [3.98517, 6.234611, 10.335254], [5.983227, 8.003474, 9.470548], [7.981173, 0.89978, 8.526679], [7.98284, 7.131898, 7.581471], [5.986272, -0.002894, 6.887916], [7.988876, 1.827947, 5.613782], [1.97599, 3.514447, 16.325213], [1.975603, 0.844393, 17.015453], [7.963822, 2.608236, 17.953382], [7.962797, -0.043322, 18.898987], [1.972467, 1.723976, 19.753048], [7.961731, 3.518686, 20.659217], [7.994473, 6.280712, 0.91746], [2.004143, 8.04801, 1.771521], [2.003118, 5.396451, 2.717126], [7.991337, 7.160294, 3.655055], [7.99095, 4.490241, 4.345295], [7.967863, 1.712207, 15.056726], [1.984067, 3.543048, 13.782592], [7.9739, 5.337323, 13.089037], [7.975566, 2.640374, 12.143829], [1.987112, 4.465747, 11.19996], [5.98177, 1.770077, 10.335254], [7.979827, 3.538941, 9.470548], [1.991373, 5.364313, 8.526679], [1.99304, 2.667364, 7.581471], [7.982872, 4.461639, 6.887916], [1.999076, 6.292481, 5.613782]]}}, {"cell": "Σ5(210) tilt boundary with one Li", "site": "in place of one Al, 0.0 Å from site 2, 12 neighbours at 2.95–3.04 Å and the next at 3.99", "energy_from_the_grain_eV": -0.141, "k_mesh": [6, 6, 3], "energy_eV": -47215.30295407708, "stress_GPa": [[0.9369, -0.0071, -0.0328], [-0.0071, 0.7863, -0.0197], [-0.0328, -0.0197, -0.3891]], "total_site_moment_bohr_magnetons": 0.0, "start_made_by": "relaxation in the learned potential PET-OMat", "start_angstrom": {"symbols": ["Al", "Al", "Al", "Al", "Al", "Al", "Al", "Al", "Al", "Al", "Al", "Al", "Al", "Al", "Al", "Al", "Al", "Al", "Al", "Al", "Al", "Al", "Al", "Al", "Al", "Al", "Al", "Al", "Al", "Al", "Al", "Al", "Al", "Al", "Al", "Al", "Al", "Al", "Al", "Al", "Al", "Al", "Al", "Li", "Al", "Al", "Al", "Al", "Al", "Al", "Al", "Al", "Al", "Al", "Al", "Al", "Al", "Al", "Al", "Al", "Al", "Al", "Al", "Al", "Al", "Al", "Al", "Al", "Al", "Al", "Al", "Al", "Al", "Al", "Al", "Al", "Al", "Al", "Al", "Al", "Al", "Al", "Al", "Al", "Al", "Al", "Al", "Al"], "cell": [[7.9864, 0.0, 0.0], [0.0, 8.929067, 0.0], [1.963323, -0.967316, 20.647925]], "positions": [[3.968484, 7.979184, 16.332642], [3.969233, 5.308025, 17.019849], [1.971196, 7.072845, 17.956776], [1.972163, 4.422365, 18.90243], [3.967566, 6.192188, 19.757717], [9.957263, -0.940141, 20.656375], [2.003215, 1.820861, 0.917138], [4.010349, 3.581828, 1.776385], [4.003018, 0.935761, 2.718609], [1.998991, 2.687834, 3.643923], [1.998893, 0.031598, 4.34887], [1.977699, 6.179607, 15.064675], [3.983266, 8.012277, 13.791245], [1.987053, 0.878538, 13.101041], [1.988935, 7.112306, 12.151314], [3.987447, 0.00934, 11.212977], [7.976515, 6.239908, 10.347461], [1.993326, 8.016094, 9.484405], [3.994605, 0.906504, 8.536769], [3.971991, 7.136256, 7.618336], [1.993441, 0.005454, 6.895675], [3.968118, 1.818104, 5.620679], [5.967192, 3.516528, 16.329151], [5.967531, 0.845519, 17.0165], [3.968491, 2.607935, 17.952041], [3.968214, -0.039128, 18.898691], [5.964351, 1.727369, 19.753871], [3.967287, 3.519189, 20.658053], [4.006607, 6.283121, 0.916446], [5.995967, 8.056607, 1.767141], [5.993527, 5.408127, 2.756704], [3.977901, 7.162641, 3.6294], [3.952589, 4.481784, 4.345043], [3.972341, 1.717212, 15.065172], [5.98003, 3.550416, 13.787863], [3.983826, 5.343175, 13.094488], [3.985642, 2.646046, 12.154701], [5.983807, 4.470915, 11.202262], [1.992093, 1.776882, 10.347445], [3.999761, 3.539534, 9.47731], [5.986397, 5.376479, 8.500265], [5.988589, 2.674329, 7.545189], [3.949218, 4.453442, 6.90266], [5.991242, 6.234417, 5.623007], [7.961068, 7.979287, 16.331572], [7.96225, 5.309719, 17.019632], [5.964187, 7.073186, 17.95765], [5.964204, 4.422209, 18.90211], [7.960955, 6.190383, 19.753715], [5.963707, -0.940047, 20.656224], [5.996357, 1.821881, 0.923261], [7.98198, 3.582587, 1.776656], [7.985497, 0.936195, 2.718358], [5.992311, 2.701903, 3.699988], [5.991737, 0.027649, 4.347814], [5.969294, 6.180935, 15.065576], [7.976969, 8.012015, 13.790809], [5.979776, 0.878707, 13.098452], [5.981963, 7.110373, 12.153594], [7.979906, 0.009122, 11.211927], [3.992965, 6.241071, 10.346556], [5.986153, 8.012409, 9.485516], [7.978514, 0.907958, 8.536728], [8.003645, 7.136121, 7.622118], [5.987355, -0.000158, 6.900097], [8.016043, 1.818807, 5.619544], [1.969261, 3.515024, 16.333432], [1.970612, 0.844656, 17.01804], [7.960211, 2.610518, 17.961596], [7.961845, -0.039524, 18.90172], [1.97138, 1.727381, 19.75435], [7.960424, 3.522359, 20.667373], [7.986884, 6.283119, 0.915955], [2.003718, 8.057875, 1.767744], [2.001607, 5.393233, 2.686618], [8.009334, 7.16283, 3.625844], [8.028819, 4.483631, 4.344863], [7.966983, 1.715614, 15.064045], [1.987005, 3.549056, 13.792953], [7.97653, 5.342884, 13.096274], [7.978993, 2.645541, 12.154454], [1.990774, 4.468149, 11.212664], [5.984765, 1.77859, 10.339137], [7.973356, 3.539574, 9.477967], [1.994847, 5.364641, 8.568036], [1.995375, 2.661832, 7.604076], [8.027494, 4.453825, 6.903078], [1.998085, 6.322891, 5.620629]]}, "relaxed_by_dft_angstrom": {"symbols": ["Al", "Al", "Al", "Al", "Al", "Al", "Al", "Al", "Al", "Al", "Al", "Al", "Al", "Al", "Al", "Al", "Al", "Al", "Al", "Al", "Al", "Al", "Al", "Al", "Al", "Al", "Al", "Al", "Al", "Al", "Al", "Al", "Al", "Al", "Al", "Al", "Al", "Al", "Al", "Al", "Al", "Al", "Al", "Li", "Al", "Al", "Al", "Al", "Al", "Al", "Al", "Al", "Al", "Al", "Al", "Al", "Al", "Al", "Al", "Al", "Al", "Al", "Al", "Al", "Al", "Al", "Al", "Al", "Al", "Al", "Al", "Al", "Al", "Al", "Al", "Al", "Al", "Al", "Al", "Al", "Al", "Al", "Al", "Al", "Al", "Al", "Al", "Al"], "cell": [[7.9864, 0.0, 0.0], [0.0, 8.929067, 0.0], [1.963323, -0.967316, 20.647925]], "positions": [[3.970076, 7.97468, 16.333718], [3.970235, 5.305268, 17.015476], [1.972726, 7.073643, 17.95435], [1.974242, 4.425105, 18.897316], [3.966911, 6.193562, 19.754196], [9.953463, -0.940735, 20.653395], [2.002464, 1.819761, 0.915914], [4.001111, 3.578992, 1.77041], [3.999975, 0.934126, 2.709185], [2.00122, 2.692763, 3.644839], [2.002305, 0.031633, 4.347094], [1.981383, 6.168471, 15.06481], [3.982816, 8.014052, 13.793919], [1.98872, 0.880731, 13.096885], [1.989264, 7.115157, 12.153973], [3.98918, 0.013678, 11.216612], [7.973818, 6.24127, 10.361297], [1.990752, 8.013188, 9.496701], [3.989861, 0.898635, 8.542495], [3.975364, 7.129434, 7.650234], [1.992798, -0.004157, 6.896259], [3.982087, 1.851884, 5.620194], [5.96687, 3.504997, 16.330884], [5.967654, 0.840734, 17.021846], [3.968374, 2.608948, 17.954908], [3.967805, -0.037559, 18.901938], [5.962899, 1.730641, 19.75258], [3.966875, 3.520176, 20.656438], [4.004109, 6.282253, 0.903509], [5.995951, 8.046121, 1.761791], [5.995389, 5.399854, 2.731358], [3.982035, 7.162638, 3.600131], [3.967313, 4.494676, 4.339847], [3.976259, 1.706936, 15.067397], [5.981359, 3.552038, 13.789869], [3.981542, 5.343763, 13.097639], [3.985935, 2.652115, 12.15545], [5.982997, 4.471446, 11.203773], [1.990317, 1.778783, 10.351748], [3.990186, 3.535336, 9.483693], [5.985591, 5.365176, 8.523223], [5.986545, 2.666714, 7.583642], [3.958096, 4.461424, 6.902171], [5.990374, 6.268837, 5.621514], [7.962273, 7.97219, 16.332861], [7.962995, 5.304253, 17.019668], [5.96364, 7.072826, 17.953931], [5.960657, 4.424969, 18.897089], [7.959844, 6.195061, 19.744335], [5.964755, -0.940447, 20.653644], [5.995278, 1.813705, 0.917795], [7.988219, 3.578792, 1.769814], [7.991364, 0.933731, 2.709073], [5.994481, 2.703659, 3.665304], [5.996218, 0.033282, 4.340768], [5.972239, 6.16896, 15.064937], [7.980985, 8.01507, 13.793597], [5.979923, 0.883271, 13.101113], [5.983134, 7.114442, 12.165821], [7.976469, 0.014709, 11.216428], [3.992953, 6.240553, 10.360835], [5.983753, 8.005108, 9.494666], [7.979911, 0.898862, 8.541951], [7.996638, 7.129317, 7.650479], [5.985407, -0.002876, 6.901095], [8.000196, 1.850955, 5.618473], [1.972515, 3.505583, 16.332316], [1.97251, 0.840431, 17.022754], [7.961232, 2.609373, 17.957081], [7.959847, -0.035016, 18.897737], [1.97017, 1.730673, 19.753311], [7.958658, 3.519893, 20.660931], [7.986532, 6.2819, 0.9036], [2.001454, 8.055339, 1.760426], [2.001656, 5.391926, 2.690571], [8.007944, 7.163236, 3.602594], [8.022165, 4.493749, 4.340993], [7.971554, 1.706018, 15.066886], [1.988009, 3.54519, 13.793846], [7.979756, 5.345556, 13.098089], [7.978766, 2.651717, 12.156769], [1.989207, 4.474033, 11.212764], [5.983666, 1.772208, 10.348931], [7.977923, 3.535834, 9.483338], [1.99241, 5.358899, 8.558595], [1.993161, 2.657235, 7.602959], [8.015098, 4.460975, 6.90291], [1.999695, 6.332954, 5.621747]]}}, {"cell": "Σ5(210) tilt boundary with one Li", "site": "in place of one Al, 0.0 Å from site 4, 12 neighbours at 2.71–3.05 Å and the next at 3.94", "energy_from_the_grain_eV": -0.085, "k_mesh": [6, 6, 3], "energy_eV": -47215.24926892766, "stress_GPa": [[1.0227, -0.0082, -0.0383], [-0.0082, 1.0878, -0.0498], [-0.0383, -0.0498, -0.1727]], "total_site_moment_bohr_magnetons": 0.0, "start_made_by": "relaxation in the learned potential PET-OMat", "start_angstrom": {"symbols": ["Al", "Al", "Al", "Al", "Al", "Al", "Al", "Al", "Al", "Al", "Al", "Al", "Al", "Al", "Al", "Al", "Al", "Al", "Li", "Al", "Al", "Al", "Al", "Al", "Al", "Al", "Al", "Al", "Al", "Al", "Al", "Al", "Al", "Al", "Al", "Al", "Al", "Al", "Al", "Al", "Al", "Al", "Al", "Al", "Al", "Al", "Al", "Al", "Al", "Al", "Al", "Al", "Al", "Al", "Al", "Al", "Al", "Al", "Al", "Al", "Al", "Al", "Al", "Al", "Al", "Al", "Al", "Al", "Al", "Al", "Al", "Al", "Al", "Al", "Al", "Al", "Al", "Al", "Al", "Al", "Al", "Al", "Al", "Al", "Al", "Al", "Al", "Al"], "cell": [[7.9864, 0.0, 0.0], [0.0, 8.929067, 0.0], [1.963323, -0.967316, 20.647925]], "positions": [[3.969363, 7.972381, 16.331312], [3.969557, 5.302089, 17.024116], [1.97135, 7.06468, 17.959209], [1.971848, 4.41234, 18.906607], [3.9679, 6.178707, 19.760287], [9.957187, -0.956688, 20.664605], [2.005104, 1.803591, 0.92654], [3.999394, 3.566304, 1.78437], [3.997668, 0.91343, 2.733121], [2.002049, 2.677976, 3.671654], [1.987812, 0.00647, 4.348091], [1.977911, 6.182458, 15.064355], [3.982868, 8.026196, 13.785214], [1.985411, 0.892416, 13.088631], [1.987917, 7.121312, 12.148988], [3.987063, 0.025138, 11.202694], [7.981434, 6.262694, 10.331364], [2.000068, 8.03213, 9.468656], [3.989052, 0.928445, 8.52413], [3.991413, 7.164657, 7.589586], [2.015147, 0.015618, 6.890602], [3.994603, 1.818292, 5.651465], [5.965044, 3.509013, 16.335522], [5.966664, 0.837765, 17.022488], [3.968291, 2.599371, 17.963224], [3.968651, -0.052414, 18.90545], [5.964674, 1.714358, 19.761945], [3.967812, 3.507705, 20.668131], [4.000133, 6.267074, 0.928074], [5.994058, 8.033969, 1.777168], [5.989989, 5.378532, 2.727785], [3.996067, 7.144122, 3.672542], [3.9948, 4.46689, 4.364919], [3.972704, 1.715976, 15.06739], [5.982244, 3.557339, 13.792233], [3.983507, 5.354726, 13.092852], [3.985616, 2.660692, 12.151238], [5.987818, 4.485484, 11.2071], [1.997459, 1.789349, 10.323133], [3.989289, 3.562519, 9.476859], [5.994888, 5.3921, 8.529406], [5.993128, 2.691148, 7.584473], [3.99138, 4.49188, 6.906438], [5.996047, 6.287135, 5.618724], [7.961711, 7.973132, 16.330209], [7.96281, 5.302629, 17.022654], [5.96498, 7.064806, 17.96035], [5.965181, 4.412785, 18.908409], [7.961139, 6.179157, 19.759528], [5.96389, -0.956165, 20.66662], [5.994529, 1.803586, 0.926243], [7.992853, 3.569945, 1.779217], [7.99041, 0.920746, 2.719544], [5.989751, 2.677971, 3.670598], [6.001427, 0.006152, 4.348738], [5.968646, 6.182021, 15.064085], [7.977348, 8.027529, 13.786002], [5.980827, 0.891396, 13.090141], [5.982952, 7.121317, 12.1499], [7.980062, 0.026116, 11.200839], [3.988165, 6.252489, 10.33695], [5.979016, 8.03222, 9.468816], [7.98381, 0.915624, 8.514985], [7.984595, 7.152066, 7.564659], [5.966251, 0.016424, 6.891649], [7.987252, 1.825563, 5.618637], [1.972812, 3.508146, 16.335174], [1.972488, 0.837196, 17.022359], [7.961298, 2.599578, 17.961843], [7.961855, -0.05192, 18.905488], [1.971339, 1.713641, 19.760536], [7.96012, 3.507925, 20.667534], [7.993248, 6.267827, 0.924617], [2.004977, 8.033673, 1.777272], [2.005522, 5.3784, 2.728442], [7.98945, 7.141027, 3.650914], [7.987632, 4.475342, 4.350979], [7.967078, 1.720254, 15.060152], [1.984141, 3.557799, 13.791687], [7.976021, 5.355125, 13.088289], [7.978354, 2.657962, 12.141734], [1.986502, 4.48549, 11.207562], [5.978983, 1.789274, 10.323665], [7.983421, 3.558524, 9.474985], [1.985949, 5.3921, 8.529488], [1.991035, 2.690452, 7.583787], [7.985194, 4.467753, 6.890663], [1.993095, 6.286853, 5.618793]]}, "relaxed_by_dft_angstrom": {"symbols": ["Al", "Al", "Al", "Al", "Al", "Al", "Al", "Al", "Al", "Al", "Al", "Al", "Al", "Al", "Al", "Al", "Al", "Al", "Li", "Al", "Al", "Al", "Al", "Al", "Al", "Al", "Al", "Al", "Al", "Al", "Al", "Al", "Al", "Al", "Al", "Al", "Al", "Al", "Al", "Al", "Al", "Al", "Al", "Al", "Al", "Al", "Al", "Al", "Al", "Al", "Al", "Al", "Al", "Al", "Al", "Al", "Al", "Al", "Al", "Al", "Al", "Al", "Al", "Al", "Al", "Al", "Al", "Al", "Al", "Al", "Al", "Al", "Al", "Al", "Al", "Al", "Al", "Al", "Al", "Al", "Al", "Al", "Al", "Al", "Al", "Al", "Al", "Al"], "cell": [[7.9864, 0.0, 0.0], [0.0, 8.929067, 0.0], [1.963323, -0.967316, 20.647925]], "positions": [[3.969644, 7.962934, 16.327667], [3.970196, 5.29806, 17.02391], [1.972703, 7.063253, 17.961708], [1.971693, 4.413842, 18.906357], [3.967151, 6.17774, 19.758379], [9.956064, -0.960432, 20.667047], [2.002435, 1.7991, 0.924278], [3.998231, 3.565998, 1.777668], [3.99861, 0.917536, 2.728457], [1.999604, 2.684516, 3.657722], [1.994035, 0.013783, 4.354145], [1.974355, 6.179532, 15.059856], [3.985347, 8.038321, 13.780182], [1.984001, 0.902093, 13.085433], [1.9895, 7.132614, 12.147888], [3.986533, 0.032438, 11.189566], [7.980043, 6.257196, 10.338999], [1.993784, 8.022676, 9.476737], [3.988931, 0.91074, 8.51816], [3.989473, 7.15712, 7.611362], [2.010071, 0.017413, 6.901329], [3.993028, 1.839942, 5.617152], [5.966175, 3.499472, 16.334836], [5.965567, 0.832483, 17.023656], [3.96861, 2.599164, 17.963712], [3.967955, -0.050402, 18.904047], [5.963463, 1.713929, 19.759573], [3.966572, 3.505558, 20.667549], [3.998265, 6.265057, 0.923953], [5.993588, 8.032875, 1.778242], [5.994534, 5.381961, 2.722512], [3.998399, 7.149547, 3.654203], [3.999287, 4.480044, 4.355704], [3.978781, 1.711014, 15.059074], [5.989641, 3.568713, 13.791741], [3.983764, 5.366228, 13.098848], [3.985474, 2.671243, 12.160478], [5.979253, 4.487228, 11.206557], [2.005718, 1.784294, 10.323366], [3.987622, 3.540486, 9.478308], [5.990499, 5.375355, 8.538522], [5.978799, 2.682444, 7.597676], [3.988862, 4.501515, 6.900084], [5.99585, 6.303487, 5.61672], [7.963651, 7.962901, 16.331068], [7.963536, 5.297373, 17.028907], [5.964102, 7.063232, 17.961185], [5.963193, 4.413221, 18.906074], [7.959587, 6.178514, 19.75898], [5.962569, -0.957313, 20.666411], [5.995613, 1.800093, 0.923712], [7.992394, 3.567247, 1.779692], [7.992466, 0.918348, 2.72025], [5.99651, 2.684125, 3.657168], [6.002596, 0.013175, 4.353976], [5.979495, 6.178971, 15.05906], [7.977401, 8.032848, 13.786407], [5.983669, 0.902841, 13.084755], [5.982112, 7.133027, 12.147467], [7.979524, 0.030535, 11.194543], [3.986709, 6.245231, 10.344373], [5.981747, 8.022925, 9.476465], [7.98123, 0.910972, 8.521818], [7.983139, 7.14501, 7.588264], [5.968774, 0.017187, 6.901282], [7.988083, 1.831931, 5.621538], [1.974312, 3.500138, 16.334777], [1.975169, 0.833167, 17.023825], [7.961505, 2.597419, 17.963149], [7.960553, -0.051523, 18.904883], [1.970538, 1.715002, 19.761238], [7.958986, 3.505942, 20.666206], [7.992426, 6.266173, 0.923064], [2.003214, 8.032749, 1.778824], [2.003361, 5.381565, 2.723792], [7.990765, 7.146385, 3.647277], [7.991174, 4.485467, 4.354008], [7.968738, 1.706819, 15.062247], [1.979652, 3.567261, 13.791766], [7.977554, 5.368484, 13.073307], [7.97883, 2.662408, 12.143744], [1.992478, 4.486483, 11.206618], [5.968214, 1.784605, 10.323445], [7.980583, 3.545444, 9.485541], [1.986136, 5.375338, 8.539812], [2.000012, 2.682278, 7.598985], [7.983183, 4.460548, 6.897975], [1.992908, 6.302649, 5.616188]]}}, {"cell": "Σ5(210) tilt boundary with one Li", "site": "in place of one Al, 0.1 Å from site 3, 11 neighbours at 2.74–2.98 Å and the next at 3.84", "energy_from_the_grain_eV": -0.03, "k_mesh": [6, 6, 3], "energy_eV": -47215.19403783713, "stress_GPa": [[1.0176, -0.0066, -0.0344], [-0.0066, 0.9191, 0.1376], [-0.0344, 0.1376, -0.139]], "total_site_moment_bohr_magnetons": 0.0, "start_made_by": "relaxation in the learned potential PET-OMat", "start_angstrom": {"symbols": ["Al", "Al", "Al", "Al", "Al", "Al", "Al", "Al", "Al", "Al", "Al", "Al", "Al", "Al", "Al", "Al", "Al", "Al", "Al", "Al", "Al", "Al", "Al", "Li", "Al", "Al", "Al", "Al", "Al", "Al", "Al", "Al", "Al", "Al", "Al", "Al", "Al", "Al", "Al", "Al", "Al", "Al", "Al", "Al", "Al", "Al", "Al", "Al", "Al", "Al", "Al", "Al", "Al", "Al", "Al", "Al", "Al", "Al", "Al", "Al", "Al", "Al", "Al", "Al", "Al", "Al", "Al", "Al", "Al", "Al", "Al", "Al", "Al", "Al", "Al", "Al", "Al", "Al", "Al", "Al", "Al", "Al", "Al", "Al", "Al", "Al", "Al", "Al"], "cell": [[7.9864, 0.0, 0.0], [0.0, 8.929067, 0.0], [1.963323, -0.967316, 20.647925]], "positions": [[3.91568, 7.892052, 16.344939], [3.973726, 5.25918, 17.039625], [1.976195, 7.018611, 18.008156], [1.975271, 4.37234, 18.91644], [3.979437, 6.156741, 19.766251], [9.959479, -0.965138, 20.668271], [2.005468, 1.793933, 0.920187], [4.002048, 3.561384, 1.770752], [3.999448, 0.913065, 2.720506], [2.003115, 2.681057, 3.657321], [2.001193, 0.013838, 4.35557], [1.976686, 6.182675, 15.06037], [3.989039, 8.067323, 13.812059], [1.98273, 0.904049, 13.086196], [1.984786, 7.14759, 12.163094], [3.987327, 0.039098, 11.209679], [7.978683, 6.274123, 10.343344], [1.989789, 8.037196, 9.480736], [3.987619, 0.93136, 8.53616], [3.988911, 7.159205, 7.588273], [1.992444, 0.023111, 6.899023], [3.99385, 1.834182, 5.623505], [5.971622, 3.470229, 16.323073], [5.96933, 0.769317, 16.908876], [3.984445, 2.554882, 17.931551], [3.98442, -0.072572, 18.885721], [5.966869, 1.699262, 19.735673], [3.971174, 3.49263, 20.6622], [4.002772, 6.258575, 0.923169], [5.999155, 8.029, 1.779162], [5.995555, 5.377971, 2.722547], [3.997678, 7.145252, 3.662001], [3.996666, 4.47649, 4.35165], [3.91727, 1.772614, 15.032136], [5.975161, 3.600309, 13.780724], [3.980672, 5.388735, 13.091989], [3.982411, 2.683631, 12.151135], [5.979512, 4.509336, 11.202122], [1.987668, 1.806873, 10.34472], [3.986163, 3.57222, 9.475614], [5.983882, 5.396458, 8.532348], [5.985398, 2.694852, 7.587933], [3.987559, 4.48768, 6.894742], [5.990222, 6.298669, 5.624691], [8.025299, 7.890446, 16.345361], [7.966754, 5.25874, 17.040608], [5.967933, 7.055822, 17.942764], [5.968621, 4.3945, 18.898416], [7.956097, 6.156627, 19.766191], [5.966787, -0.967909, 20.66604], [6.000344, 1.793669, 0.920341], [7.995286, 3.563367, 1.778388], [7.993267, 0.914678, 2.725561], [5.992768, 2.680582, 3.657221], [5.992033, 0.013326, 4.354784], [5.969193, 6.187071, 15.087153], [7.962552, 8.067412, 13.811276], [5.975473, 0.923034, 13.131179], [5.977827, 7.156677, 12.159123], [7.972276, 0.039261, 11.209411], [3.983365, 6.274027, 10.344083], [5.982884, 8.035827, 9.477876], [7.98032, 0.931007, 8.535418], [7.982216, 7.159491, 7.586869], [5.984647, 0.023912, 6.897534], [7.986866, 1.834943, 5.623339], [1.977871, 3.505699, 16.336024], [1.977534, 0.820415, 17.020688], [7.953756, 2.554088, 17.931531], [7.951043, -0.072527, 18.884624], [1.974535, 1.695066, 19.759415], [7.962997, 3.49187, 20.662513], [7.995805, 6.259943, 0.925154], [2.00444, 8.02965, 1.779055], [2.003867, 5.378092, 2.722187], [7.991294, 7.14677, 3.663748], [7.989811, 4.477389, 4.352466], [8.024007, 1.773853, 15.030824], [1.981748, 3.588818, 13.790339], [7.968987, 5.388925, 13.091243], [7.972749, 2.683269, 12.150674], [1.985987, 4.502137, 11.207427], [5.980559, 1.806865, 10.347533], [7.979293, 3.571781, 9.475362], [1.990845, 5.395815, 8.535877], [1.99259, 2.694601, 7.586572], [7.98242, 4.487735, 6.895593], [1.997028, 6.299129, 5.625422]]}, "relaxed_by_dft_angstrom": {"symbols": ["Al", "Al", "Al", "Al", "Al", "Al", "Al", "Al", "Al", "Al", "Al", "Al", "Al", "Al", "Al", "Al", "Al", "Al", "Al", "Al", "Al", "Al", "Al", "Li", "Al", "Al", "Al", "Al", "Al", "Al", "Al", "Al", "Al", "Al", "Al", "Al", "Al", "Al", "Al", "Al", "Al", "Al", "Al", "Al", "Al", "Al", "Al", "Al", "Al", "Al", "Al", "Al", "Al", "Al", "Al", "Al", "Al", "Al", "Al", "Al", "Al", "Al", "Al", "Al", "Al", "Al", "Al", "Al", "Al", "Al", "Al", "Al", "Al", "Al", "Al", "Al", "Al", "Al", "Al", "Al", "Al", "Al", "Al", "Al", "Al", "Al", "Al", "Al"], "cell": [[7.9864, 0.0, 0.0], [0.0, 8.929067, 0.0], [1.963323, -0.967316, 20.647925]], "positions": [[3.938378, 7.888697, 16.348878], [3.977663, 5.254742, 17.038493], [1.974759, 7.028384, 17.99004], [1.973302, 4.387373, 18.913636], [3.974478, 6.158642, 19.7693], [9.958682, -0.96723, 20.661075], [2.006216, 1.786259, 0.919989], [4.001574, 3.551757, 1.769333], [4.001357, 0.909615, 2.725619], [2.001853, 2.681753, 3.654323], [2.001389, 0.017989, 4.356262], [1.980329, 6.178719, 15.055527], [3.99643, 8.072321, 13.81435], [1.983995, 0.914174, 13.080371], [1.987141, 7.154841, 12.16818], [3.986854, 0.04636, 11.211916], [7.97733, 6.277696, 10.345324], [1.9879, 8.036336, 9.487242], [3.986361, 0.927311, 8.536403], [3.985522, 7.158791, 7.595343], [1.990028, 0.024315, 6.900494], [3.995097, 1.843763, 5.622676], [5.968512, 3.44452, 16.324626], [5.969274, 0.775843, 16.945492], [3.982165, 2.56008, 17.942495], [3.980921, -0.072691, 18.890735], [5.966615, 1.691309, 19.739601], [3.972676, 3.487523, 20.657807], [4.001567, 6.251162, 0.926709], [5.998548, 8.022429, 1.781138], [5.997422, 5.373259, 2.720124], [3.999348, 7.146609, 3.665176], [4.001006, 4.478588, 4.350339], [3.920891, 1.768135, 15.028879], [5.979151, 3.601199, 13.779945], [3.984785, 5.393208, 13.084491], [3.982865, 2.69131, 12.148188], [5.979451, 4.514959, 11.199608], [1.987288, 1.807001, 10.342209], [3.985315, 3.572706, 9.477519], [5.981351, 5.3946, 8.529168], [5.98277, 2.692497, 7.590068], [3.985085, 4.490506, 6.894235], [5.990812, 6.310703, 5.627704], [8.000894, 7.888924, 16.347748], [7.959751, 5.255084, 17.037228], [5.968108, 7.055518, 17.959816], [5.966512, 4.397668, 18.896897], [7.958582, 6.15916, 19.768576], [5.965878, -0.974095, 20.668138], [5.996645, 1.786841, 0.920127], [7.993762, 3.555279, 1.772602], [7.994567, 0.911698, 2.719056], [5.997999, 2.681773, 3.653512], [6.000023, 0.018547, 4.35572], [5.972676, 6.15224, 15.076877], [7.960274, 8.071193, 13.812764], [5.9774, 0.933395, 13.1042], [5.978755, 7.15771, 12.160573], [7.972566, 0.046116, 11.212667], [3.983782, 6.277666, 10.343406], [5.981012, 8.036898, 9.484935], [7.97679, 0.92782, 8.535493], [7.980722, 7.158358, 7.596582], [5.982355, 0.02271, 6.899005], [7.986145, 1.84507, 5.625076], [1.975109, 3.499783, 16.339229], [1.97524, 0.810628, 17.016384], [7.952658, 2.560766, 17.943192], [7.952793, -0.072512, 18.890542], [1.972781, 1.690277, 19.7464], [7.95784, 3.488169, 20.658026], [7.994818, 6.251687, 0.920934], [2.00399, 8.022371, 1.781162], [2.005163, 5.372567, 2.720507], [7.993056, 7.149018, 3.659083], [7.993139, 4.481361, 4.351741], [8.025874, 1.766715, 15.027594], [1.986035, 3.596473, 13.788869], [7.972751, 5.392757, 13.082836], [7.976502, 2.69115, 12.148567], [1.987808, 4.510441, 11.202493], [5.980652, 1.809764, 10.341316], [7.977027, 3.572793, 9.478519], [1.988631, 5.39419, 8.534445], [1.990748, 2.691798, 7.592622], [7.980882, 4.490215, 6.896195], [1.997352, 6.311232, 5.624758]]}}, {"cell": "Σ5(210) tilt boundary with one Li", "site": "interstitial, 11 neighbours at 2.49–3.26 Å and the next at 4.01", "energy_from_the_grain_eV": 0.159, "k_mesh": [6, 6, 3], "energy_eV": -47755.3904248804, "stress_GPa": [[0.6311, -0.0072, -0.0192], [-0.0072, 0.4165, -0.0234], [-0.0192, -0.0234, -0.8973]], "total_site_moment_bohr_magnetons": 0.0, "start_made_by": "relaxation in the learned potential PET-OMat", "start_angstrom": {"symbols": ["Al", "Al", "Al", "Al", "Al", "Al", "Al", "Al", "Al", "Al", "Al", "Al", "Al", "Al", "Al", "Al", "Al", "Al", "Al", "Al", "Al", "Al", "Al", "Al", "Al", "Al", "Al", "Al", "Al", "Al", "Al", "Al", "Al", "Al", "Al", "Al", "Al", "Al", "Al", "Al", "Al", "Al", "Al", "Al", "Al", "Al", "Al", "Al", "Al", "Al", "Al", "Al", "Al", "Al", "Al", "Al", "Al", "Al", "Al", "Al", "Al", "Al", "Al", "Al", "Al", "Al", "Al", "Al", "Al", "Al", "Al", "Al", "Al", "Al", "Al", "Al", "Al", "Al", "Al", "Al", "Al", "Al", "Al", "Al", "Al", "Al", "Al", "Al", "Li"], "cell": [[7.9864, 0.0, 0.0], [0.0, 8.929067, 0.0], [1.963323, -0.967316, 20.647925]], "positions": [[3.963645, 7.977939, 16.336289], [3.965898, 5.304049, 17.007842], [1.96739, 7.069398, 17.951123], [1.968963, 4.412869, 18.873203], [3.965864, 6.185775, 19.733678], [9.95422, -0.945164, 20.654916], [1.985389, 1.815542, 0.898993], [3.996443, 3.5801, 1.747971], [3.994343, 0.951229, 2.632425], [1.994476, 2.701606, 3.641039], [2.110118, 0.03929, 4.324949], [1.979268, 6.182102, 15.070081], [3.984094, 8.012955, 13.805171], [1.986846, 0.880627, 13.115577], [1.991348, 7.112149, 12.17499], [3.987833, 0.013894, 11.249818], [7.982471, 6.227305, 10.421038], [2.009358, 8.019105, 9.513909], [3.993073, 0.940451, 8.624305], [3.994811, 7.111424, 7.62107], [2.1162, 0.02985, 6.925999], [3.99551, 1.85266, 5.622623], [5.962555, 3.512588, 16.33344], [5.9645, 0.839499, 17.009309], [3.965619, 2.601987, 17.946173], [3.963841, -0.044947, 18.890791], [5.961945, 1.719014, 19.73719], [3.967069, 3.512335, 20.638588], [3.9971, 6.277712, 0.898292], [5.980977, 8.050855, 1.738953], [5.981963, 5.372717, 2.686881], [3.994618, 7.122177, 3.62173], [3.992233, 4.472738, 4.346753], [3.972325, 1.717419, 15.069969], [5.981163, 3.549074, 13.79968], [3.984148, 5.344648, 13.109574], [3.987331, 2.646991, 12.172035], [5.981317, 4.471667, 11.230993], [1.980845, 1.782386, 10.36837], [3.991062, 3.551901, 9.506401], [5.979076, 5.357709, 8.569911], [5.994052, 2.691734, 7.609335], [3.993597, 4.46019, 6.901279], [5.969642, 6.289856, 5.622182], [7.961481, 7.97823, 16.329259], [7.962411, 5.30446, 17.003133], [5.963261, 7.064606, 17.938392], [5.962892, 4.419233, 18.891693], [7.957332, 6.185261, 19.732798], [5.961061, -0.948151, 20.620318], [6.00912, 1.815232, 0.897574], [7.990015, 3.575058, 1.761639], [7.987757, 0.917536, 2.772513], [5.992388, 2.701675, 3.63831], [5.873161, 0.040852, 4.324578], [5.965501, 6.183273, 15.068769], [7.977541, 8.021447, 13.794259], [5.980998, 0.880327, 13.116124], [5.981652, 7.112876, 12.174177], [7.981805, 0.012878, 11.212314], [3.989736, 6.24651, 10.366404], [5.972965, 8.020037, 9.51386], [7.986508, 0.901575, 8.487492], [7.9848, 7.103355, 7.792366], [5.87394, 0.030969, 6.925206], [7.984674, 2.007252, 5.621083], [1.970394, 3.50774, 16.325885], [1.970113, 0.840508, 17.011555], [7.958659, 2.60281, 17.945521], [7.961002, -0.045334, 18.888226], [1.968271, 1.721639, 19.740766], [7.955058, 3.512077, 20.63822], [7.990284, 6.261012, 0.847601], [2.012003, 8.050513, 1.739546], [2.007443, 5.372735, 2.687874], [7.98648, 7.114829, 3.458889], [7.984746, 4.529557, 4.343295], [7.965518, 1.71882, 15.067591], [1.98735, 3.550018, 13.794689], [7.97613, 5.340089, 13.134753], [7.979309, 2.648077, 12.163978], [1.994907, 4.472159, 11.22856], [5.998921, 1.782413, 10.368887], [7.98467, 3.544708, 9.492788], [2.005577, 5.358873, 8.567857], [1.992497, 2.691651, 7.607661], [7.986747, 4.520384, 6.905982], [2.01913, 6.288038, 5.620684], [7.987084, 8.305328, 5.631329]]}, "relaxed_by_dft_angstrom": {"symbols": ["Al", "Al", "Al", "Al", "Al", "Al", "Al", "Al", "Al", "Al", "Al", "Al", "Al", "Al", "Al", "Al", "Al", "Al", "Al", "Al", "Al", "Al", "Al", "Al", "Al", "Al", "Al", "Al", "Al", "Al", "Al", "Al", "Al", "Al", "Al", "Al", "Al", "Al", "Al", "Al", "Al", "Al", "Al", "Al", "Al", "Al", "Al", "Al", "Al", "Al", "Al", "Al", "Al", "Al", "Al", "Al", "Al", "Al", "Al", "Al", "Al", "Al", "Al", "Al", "Al", "Al", "Al", "Al", "Al", "Al", "Al", "Al", "Al", "Al", "Al", "Al", "Al", "Al", "Al", "Al", "Al", "Al", "Al", "Al", "Al", "Al", "Al", "Al", "Li"], "cell": [[7.9864, 0.0, 0.0], [0.0, 8.929067, 0.0], [1.963323, -0.967316, 20.647925]], "positions": [[3.966294, 7.968333, 16.336892], [3.966567, 5.299665, 17.010072], [1.96809, 7.070072, 17.951366], [1.968688, 4.41734, 18.875892], [3.966943, 6.188264, 19.733337], [9.95309, -0.94885, 20.650896], [1.986216, 1.811405, 0.903626], [3.996639, 3.577317, 1.751053], [3.99648, 0.948802, 2.647067], [1.999474, 2.705272, 3.632966], [2.101134, 0.044247, 4.324412], [1.981027, 6.171282, 15.068367], [3.985358, 8.016423, 13.803527], [1.988784, 0.884123, 13.10212], [1.993484, 7.115887, 12.179014], [3.987405, 0.018075, 11.239013], [7.980641, 6.228681, 10.420679], [2.00486, 8.014206, 9.518787], [3.989542, 0.927705, 8.611662], [3.990157, 7.105691, 7.634962], [2.111766, 0.024167, 6.922752], [3.994047, 1.87074, 5.6199], [5.963413, 3.504192, 16.33354], [5.96444, 0.835409, 17.016382], [3.965262, 2.601229, 17.948933], [3.963005, -0.041362, 18.894578], [5.961265, 1.720554, 19.742011], [3.964445, 3.51015, 20.639336], [3.996978, 6.274352, 0.894023], [5.981532, 8.044351, 1.739186], [5.982841, 5.377391, 2.685768], [3.995233, 7.132059, 3.618404], [3.996269, 4.490367, 4.345719], [3.974723, 1.702363, 15.065191], [5.980215, 3.547449, 13.79945], [3.985563, 5.347482, 13.104831], [3.987495, 2.650051, 12.1667], [5.983579, 4.473234, 11.229999], [1.97732, 1.781832, 10.361349], [3.988928, 3.545916, 9.506314], [5.97472, 5.354125, 8.568641], [5.988164, 2.684523, 7.614288], [3.990215, 4.466358, 6.900061], [6.005941, 6.314088, 5.622206], [7.961771, 7.972065, 16.329545], [7.962979, 5.301303, 17.005753], [5.963773, 7.066203, 17.944324], [5.962107, 4.419836, 18.891507], [7.955383, 6.187957, 19.7316], [5.961021, -0.946342, 20.634243], [6.006652, 1.811116, 0.90324], [7.989216, 3.574311, 1.764955], [7.989653, 0.913591, 2.751794], [5.992762, 2.705518, 3.634325], [5.88995, 0.0439, 4.322753], [5.969779, 6.175219, 15.066791], [7.979758, 8.021712, 13.79262], [5.981849, 0.884109, 13.103845], [5.980595, 7.115779, 12.178394], [7.980195, 0.018826, 11.21243], [3.988289, 6.243596, 10.373694], [5.972309, 8.014078, 9.518598], [7.982026, 0.891287, 8.490241], [7.981941, 7.096754, 7.796184], [5.869769, 0.022367, 6.921655], [7.989431, 2.016854, 5.615368], [1.971684, 3.499147, 16.326093], [1.971973, 0.837093, 17.015606], [7.959629, 2.60214, 17.946948], [7.960546, -0.040855, 18.892508], [1.967594, 1.724493, 19.743088], [7.956639, 3.51042, 20.638844], [7.989938, 6.258244, 0.851563], [2.011315, 8.044956, 1.739868], [2.010667, 5.376854, 2.685299], [7.989638, 7.119421, 3.463101], [7.989713, 4.530589, 4.341026], [7.969409, 1.710281, 15.064178], [1.991145, 3.547797, 13.794624], [7.977673, 5.34343, 13.130305], [7.97968, 2.653925, 12.167678], [1.990869, 4.474183, 11.228723], [5.998865, 1.781813, 10.360958], [7.981657, 3.543188, 9.490834], [2.003264, 5.355026, 8.568361], [1.992817, 2.6847, 7.61684], [7.984097, 4.51341, 6.906228], [1.983189, 6.316041, 5.621646], [7.986392, 8.327249, 5.635785]]}}, {"cell": "clean Σ9(221) tilt boundary", "dft_version": "0.2.0", "k_mesh": [6, 6, 2], "energy_eV": -51873.95274300951, "stress_GPa": [[0.6653, -0.0, -0.0], [-0.0, 0.4298, -0.0756], [-0.0, -0.0756, -0.1205]], "total_site_moment_bohr_magnetons": 0.0, "start_made_by": "relaxation in the learned potential PET-OMat", "start_angstrom": {"symbols": ["Al", "Al", "Al", "Al", "Al", "Al", "Al", "Al", "Al", "Al", "Al", "Al", "Al", "Al", "Al", "Al", "Al", "Al", "Al", "Al", "Al", "Al", "Al", "Al", "Al", "Al", "Al", "Al", "Al", "Al", "Al", "Al", "Al", "Al", "Al", "Al", "Al", "Al", "Al", "Al", "Al", "Al", "Al", "Al", "Al", "Al", "Al", "Al", "Al", "Al", "Al", "Al", "Al", "Al", "Al", "Al", "Al", "Al", "Al", "Al", "Al", "Al", "Al", "Al", "Al", "Al", "Al", "Al", "Al", "Al", "Al", "Al", "Al", "Al", "Al", "Al", "Al", "Al", "Al", "Al", "Al", "Al", "Al", "Al", "Al", "Al", "Al", "Al", "Al", "Al", "Al", "Al", "Al", "Al", "Al", "Al"], "cell": [[8.470856, 0.0, 0.0], [0.0, 8.470856, 0.0], [-0.0, -1.976533, 22.169873]], "positions": [[0.696981, 6.234235, 17.330133], [2.10879, 0.186205, 16.924385], [0.696981, 1.96728, 18.621892], [2.10879, 4.391044, 18.980704], [0.696981, -1.683618, 19.920353], [2.10879, 0.587889, 20.543976], [0.696981, 2.988031, 21.191383], [2.10879, 5.304702, 21.759375], [0.696981, 1.185464, 0.437215], [2.10879, 3.502134, 1.005208], [0.696981, 5.902277, 1.652615], [2.10879, 8.173784, 2.276238], [0.696981, 2.099122, 3.215887], [2.10879, 4.522885, 3.574698], [0.696981, 6.30396, 5.272205], [2.10879, 0.255931, 4.866457], [0.696981, 2.575184, 16.034259], [2.10879, 4.859469, 15.412936], [0.696981, -1.197228, 14.764753], [2.10879, 1.113983, 14.130154], [0.696981, 3.473735, 13.374828], [2.10879, 5.840253, 12.779496], [0.696981, -0.286709, 12.099228], [2.10879, 2.048191, 11.437266], [0.696981, 4.441974, 10.759324], [2.10879, 6.776875, 10.097363], [0.696981, 0.649913, 9.417095], [2.10879, 3.016431, 8.821762], [0.696981, 5.376183, 8.066436], [2.10879, 7.687393, 7.431838], [0.696981, 1.630697, 6.783655], [2.10879, 3.914982, 6.162332], [3.5206, 6.234235, 17.330133], [4.932409, 0.186205, 16.924385], [3.5206, 1.96728, 18.621892], [4.932409, 4.391044, 18.980704], [3.5206, -1.683618, 19.920353], [4.932409, 0.587889, 20.543976], [3.5206, 2.988031, 21.191383], [4.932409, 5.304702, 21.759375], [3.5206, 1.185464, 0.437215], [4.932409, 3.502134, 1.005208], [3.5206, 5.902277, 1.652615], [4.932409, 8.173784, 2.276238], [3.5206, 2.099122, 3.215887], [4.932409, 4.522885, 3.574698], [3.5206, 6.30396, 5.272205], [4.932409, 0.255931, 4.866457], [3.5206, 2.575184, 16.034259], [4.932409, 4.859469, 15.412936], [3.5206, -1.197228, 14.764753], [4.932409, 1.113983, 14.130154], [3.5206, 3.473735, 13.374828], [4.932409, 5.840253, 12.779496], [3.5206, -0.286709, 12.099228], [4.932409, 2.048191, 11.437266], [3.5206, 4.441974, 10.759324], [4.932409, 6.776875, 10.097363], [3.5206, 0.649913, 9.417095], [4.932409, 3.016431, 8.821762], [3.5206, 5.376183, 8.066436], [4.932409, 7.687393, 7.431838], [3.5206, 1.630697, 6.783655], [4.932409, 3.914982, 6.162332], [6.344218, 6.234235, 17.330133], [7.756028, 0.186205, 16.924385], [6.344218, 1.96728, 18.621892], [7.756028, 4.391044, 18.980704], [6.344218, -1.683618, 19.920353], [7.756028, 0.587889, 20.543976], [6.344218, 2.988031, 21.191383], [7.756028, 5.304702, 21.759375], [6.344218, 1.185464, 0.437215], [7.756028, 3.502134, 1.005208], [6.344218, 5.902277, 1.652615], [7.756028, 8.173784, 2.276238], [6.344218, 2.099122, 3.215887], [7.756028, 4.522885, 3.574698], [6.344218, 6.30396, 5.272205], [7.756028, 0.255931, 4.866457], [6.344218, 2.575184, 16.034259], [7.756028, 4.859469, 15.412936], [6.344218, -1.197228, 14.764753], [7.756028, 1.113983, 14.130154], [6.344218, 3.473735, 13.374828], [7.756028, 5.840253, 12.779496], [6.344218, -0.286709, 12.099228], [7.756028, 2.048191, 11.437266], [6.344218, 4.441974, 10.759324], [7.756028, 6.776875, 10.097363], [6.344218, 0.649913, 9.417095], [7.756028, 3.016431, 8.821762], [6.344218, 5.376183, 8.066436], [7.756028, 7.687393, 7.431838], [6.344218, 1.630697, 6.783655], [7.756028, 3.914982, 6.162332]]}, "relaxed_by_dft_angstrom": {"symbols": ["Al", "Al", "Al", "Al", "Al", "Al", "Al", "Al", "Al", "Al", "Al", "Al", "Al", "Al", "Al", "Al", "Al", "Al", "Al", "Al", "Al", "Al", "Al", "Al", "Al", "Al", "Al", "Al", "Al", "Al", "Al", "Al", "Al", "Al", "Al", "Al", "Al", "Al", "Al", "Al", "Al", "Al", "Al", "Al", "Al", "Al", "Al", "Al", "Al", "Al", "Al", "Al", "Al", "Al", "Al", "Al", "Al", "Al", "Al", "Al", "Al", "Al", "Al", "Al", "Al", "Al", "Al", "Al", "Al", "Al", "Al", "Al", "Al", "Al", "Al", "Al", "Al", "Al", "Al", "Al", "Al", "Al", "Al", "Al", "Al", "Al", "Al", "Al", "Al", "Al", "Al", "Al", "Al", "Al", "Al", "Al"], "cell": [[8.470856, 0.0, 0.0], [0.0, 8.470856, 0.0], [0.0, -1.976533, 22.169873]], "positions": [[0.696981, 6.229001, 17.336479], [2.10879, 0.177222, 16.872557], [0.696981, 1.940327, 18.605692], [2.10879, 4.371226, 19.00581], [0.696981, -1.684727, 19.921226], [2.10879, 0.599334, 20.554629], [0.696981, 2.985345, 21.175423], [2.10879, 5.308832, 21.767718], [0.696981, 1.181334, 0.428872], [2.10879, 3.50482, 1.021167], [0.696981, 5.890831, 1.641961], [2.10879, 8.174893, 2.275364], [0.696981, 2.118939, 3.190781], [2.10879, 4.549839, 3.590899], [0.696981, 6.312944, 5.324033], [2.10879, 0.261165, 4.860111], [0.696981, 2.576846, 16.02574], [2.10879, 4.871409, 15.406802], [0.696981, -1.206397, 14.759712], [2.10879, 1.113511, 14.11714], [0.696981, 3.477314, 13.383515], [2.10879, 5.834682, 12.773413], [0.696981, -0.284554, 12.097152], [2.10879, 2.055143, 11.438552], [0.696981, 4.435023, 10.758039], [2.10879, 6.774719, 10.099438], [0.696981, 0.655483, 9.423177], [2.10879, 3.012851, 8.813076], [0.696981, 5.376655, 8.079451], [2.10879, 7.696562, 7.436878], [0.696981, 1.618757, 6.789789], [2.10879, 3.913319, 6.170851], [3.5206, 6.229001, 17.336479], [4.932409, 0.177222, 16.872557], [3.5206, 1.940327, 18.605692], [4.932409, 4.371226, 19.00581], [3.5206, -1.684727, 19.921226], [4.932409, 0.599334, 20.554629], [3.5206, 2.985345, 21.175423], [4.932409, 5.308832, 21.767718], [3.5206, 1.181334, 0.428872], [4.932409, 3.50482, 1.021167], [3.5206, 5.890831, 1.641961], [4.932409, 8.174893, 2.275364], [3.5206, 2.118939, 3.190781], [4.932409, 4.549839, 3.590899], [3.5206, 6.312944, 5.324033], [4.932409, 0.261165, 4.860111], [3.5206, 2.576846, 16.02574], [4.932409, 4.871409, 15.406802], [3.5206, -1.206397, 14.759712], [4.932409, 1.113511, 14.11714], [3.5206, 3.477314, 13.383515], [4.932409, 5.834682, 12.773413], [3.5206, -0.284554, 12.097152], [4.932409, 2.055143, 11.438552], [3.5206, 4.435023, 10.758039], [4.932409, 6.774719, 10.099438], [3.5206, 0.655483, 9.423177], [4.932409, 3.012851, 8.813076], [3.5206, 5.376655, 8.079451], [4.932409, 7.696562, 7.436878], [3.5206, 1.618757, 6.789789], [4.932409, 3.913319, 6.170851], [6.344218, 6.229001, 17.336479], [7.756028, 0.177222, 16.872557], [6.344218, 1.940327, 18.605692], [7.756028, 4.371226, 19.00581], [6.344218, -1.684727, 19.921226], [7.756028, 0.599334, 20.554629], [6.344218, 2.985345, 21.175423], [7.756028, 5.308832, 21.767718], [6.344218, 1.181334, 0.428872], [7.756028, 3.50482, 1.021167], [6.344218, 5.890831, 1.641961], [7.756028, 8.174893, 2.275364], [6.344218, 2.118939, 3.190781], [7.756028, 4.549839, 3.590899], [6.344218, 6.312944, 5.324033], [7.756028, 0.261165, 4.860111], [6.344218, 2.576846, 16.02574], [7.756028, 4.871409, 15.406802], [6.344218, -1.206397, 14.759712], [7.756028, 1.113511, 14.11714], [6.344218, 3.477314, 13.383515], [7.756028, 5.834682, 12.773413], [6.344218, -0.284554, 12.097152], [7.756028, 2.055143, 11.438552], [6.344218, 4.435023, 10.758039], [7.756028, 6.774719, 10.099438], [6.344218, 0.655483, 9.423177], [7.756028, 3.012851, 8.813076], [6.344218, 5.376655, 8.079451], [7.756028, 7.696562, 7.436878], [6.344218, 1.618757, 6.789789], [7.756028, 3.913319, 6.170851]]}}, {"cell": "Σ9(221) tilt boundary with one Li", "site": "in place of one Al, 0.3 Å from site 4, with like sites only 2.82 Å apart, 14 neighbours at 2.84–3.36 Å and the next at 4.25", "energy_from_the_grain_eV": -0.215, "k_mesh": [6, 6, 2], "energy_eV": -51539.13714417293, "stress_GPa": [[0.5735, -0.0, -0.0], [-0.0, 0.3381, 0.1627], [-0.0, 0.1627, -0.1151]], "total_site_moment_bohr_magnetons": 0.0, "start_made_by": "relaxation in the learned potential PET-OMat", "start_angstrom": {"symbols": ["Al", "Al", "Al", "Al", "Al", "Al", "Al", "Al", "Al", "Al", "Al", "Al", "Al", "Al", "Al", "Al", "Al", "Al", "Al", "Al", "Al", "Al", "Al", "Al", "Al", "Al", "Al", "Al", "Al", "Al", "Al", "Al", "Al", "Al", "Al", "Al", "Al", "Al", "Al", "Al", "Al", "Al", "Al", "Al", "Al", "Al", "Al", "Al", "Al", "Al", "Al", "Al", "Al", "Al", "Al", "Al", "Al", "Al", "Al", "Al", "Al", "Al", "Al", "Al", "Al", "Al", "Al", "Li", "Al", "Al", "Al", "Al", "Al", "Al", "Al", "Al", "Al", "Al", "Al", "Al", "Al", "Al", "Al", "Al", "Al", "Al", "Al", "Al", "Al", "Al", "Al", "Al", "Al", "Al", "Al", "Al"], "cell": [[8.470856, 0.0, 0.0], [0.0, 8.470856, 0.0], [0.0, -1.976533, 22.169873]], "positions": [[0.713216, 6.365255, 17.34227], [2.115339, 0.251681, 16.759733], [0.72022, 1.76512, 18.639166], [2.121781, 4.241928, 18.824293], [0.701464, -1.867272, 19.955559], [2.11225, 0.432589, 20.596106], [0.698086, 2.867479, 21.142253], [2.110989, 5.161139, 21.79379], [0.698237, 1.035788, 0.461819], [2.109518, 3.392259, 1.011502], [0.698255, 5.754513, 1.656514], [2.108258, 8.025521, 2.329318], [0.697209, 2.034739, 3.129879], [2.108575, 4.446348, 3.611141], [0.697529, 6.346712, 5.255149], [2.109772, 0.306431, 4.878889], [0.700596, 2.720848, 16.13136], [2.111614, 4.984439, 15.42644], [0.697532, -1.116647, 14.729266], [2.109627, 1.242814, 14.147168], [0.696444, 3.573315, 13.430507], [2.108855, 5.921274, 12.773826], [0.697313, -0.178674, 12.110914], [2.109078, 2.151512, 11.459255], [0.697511, 4.518124, 10.779667], [2.109819, 6.864059, 10.117343], [0.69799, 0.733264, 9.430774], [2.109525, 3.087772, 8.837687], [0.697863, 5.458478, 8.103469], [2.109751, 7.754782, 7.433154], [0.698258, 1.689553, 6.804696], [2.109818, 4.000362, 6.214607], [3.521544, 6.340717, 17.341194], [4.92775, 0.251681, 16.759733], [3.521544, 1.765303, 18.63984], [4.921307, 4.241928, 18.824293], [3.521544, -1.871694, 19.956653], [4.930838, 0.432589, 20.596106], [3.521544, 2.868012, 21.151399], [4.932099, 5.161139, 21.79379], [3.521544, 1.033497, 0.464625], [4.93357, 3.392259, 1.011502], [3.521544, 5.756262, 1.659812], [4.93483, 8.025521, 2.329318], [3.521544, 2.035723, 3.13123], [4.934513, 4.446348, 3.611141], [3.521544, 6.346594, 5.252787], [4.933316, 0.306431, 4.878889], [3.521544, 2.722141, 16.125141], [4.931475, 4.984439, 15.42644], [3.521544, -1.119583, 14.725977], [4.933461, 1.242814, 14.147168], [3.521544, 3.572719, 13.426255], [4.934233, 5.921274, 12.773826], [3.521544, -0.178084, 12.11131], [4.93401, 2.151512, 11.459255], [3.521544, 4.518296, 10.778607], [4.933269, 6.864059, 10.117343], [3.521544, 0.734095, 9.431096], [4.933564, 3.087772, 8.837687], [3.521544, 5.458337, 8.103151], [4.933337, 7.754782, 7.433154], [3.521544, 1.689498, 6.805026], [4.93327, 4.000362, 6.214607], [6.329872, 6.365255, 17.34227], [7.756972, 0.264305, 16.759969], [6.322868, 1.76512, 18.639166], [7.756972, 4.249881, 18.760106], [6.341624, -1.867272, 19.955559], [7.756972, 0.441864, 20.585882], [6.345002, 2.867479, 21.142253], [7.756972, 5.163865, 21.801625], [6.344851, 1.035788, 0.461819], [7.756972, 3.390993, 1.00752], [6.344833, 5.754513, 1.656514], [7.756972, 8.023385, 2.327847], [6.345879, 2.034739, 3.129879], [7.756972, 4.447115, 3.608972], [6.345559, 6.346712, 5.255149], [7.756972, 0.307439, 4.879786], [6.342492, 2.720848, 16.13136], [7.756972, 4.987751, 15.444475], [6.345556, -1.116647, 14.729266], [7.756972, 1.243959, 14.148075], [6.346644, 3.573315, 13.430507], [7.756972, 5.920918, 12.778778], [6.345775, -0.178674, 12.110914], [7.756972, 2.151723, 11.459578], [6.345578, 4.518124, 10.779667], [7.756972, 6.863352, 10.119083], [6.345098, 0.733264, 9.430774], [7.756972, 3.087151, 8.836808], [6.345225, 5.458478, 8.103469], [7.756972, 7.755194, 7.434053], [6.34483, 1.689553, 6.804696], [7.756972, 4.000228, 6.213413]]}, "relaxed_by_dft_angstrom": {"symbols": ["Al", "Al", "Al", "Al", "Al", "Al", "Al", "Al", "Al", "Al", "Al", "Al", "Al", "Al", "Al", "Al", "Al", "Al", "Al", "Al", "Al", "Al", "Al", "Al", "Al", "Al", "Al", "Al", "Al", "Al", "Al", "Al", "Al", "Al", "Al", "Al", "Al", "Al", "Al", "Al", "Al", "Al", "Al", "Al", "Al", "Al", "Al", "Al", "Al", "Al", "Al", "Al", "Al", "Al", "Al", "Al", "Al", "Al", "Al", "Al", "Al", "Al", "Al", "Al", "Al", "Al", "Al", "Li", "Al", "Al", "Al", "Al", "Al", "Al", "Al", "Al", "Al", "Al", "Al", "Al", "Al", "Al", "Al", "Al", "Al", "Al", "Al", "Al", "Al", "Al", "Al", "Al", "Al", "Al", "Al", "Al"], "cell": [[8.470856, 0.0, 0.0], [0.0, 8.470856, 0.0], [0.0, -1.976533, 22.169873]], "positions": [[0.716065, 6.358709, 17.331388], [2.112707, 0.255853, 16.803674], [0.715548, 1.799273, 18.643135], [2.125175, 4.244515, 18.840851], [0.698429, -1.875383, 19.950278], [2.106076, 0.431378, 20.580062], [0.693663, 2.866247, 21.146995], [2.109127, 5.156952, 21.782706], [0.696056, 1.032713, 0.454831], [2.108745, 3.389474, 1.001525], [0.699548, 5.757877, 1.646775], [2.108017, 8.029241, 2.323568], [0.696407, 2.032912, 3.138732], [2.109453, 4.455329, 3.601694], [0.699264, 6.350905, 5.284601], [2.108511, 0.306883, 4.874935], [0.698678, 2.704146, 16.121128], [2.110225, 4.970225, 15.424615], [0.697007, -1.116992, 14.739227], [2.109656, 1.231655, 14.148641], [0.696036, 3.576065, 13.42439], [2.109448, 5.92597, 12.778934], [0.69788, -0.183433, 12.110209], [2.109163, 2.149428, 11.460633], [0.698468, 4.522859, 10.778659], [2.110073, 6.86181, 10.110805], [0.697904, 0.736072, 9.436045], [2.110027, 3.095304, 8.835458], [0.69795, 5.457168, 8.096146], [2.10989, 7.758729, 7.437781], [0.697511, 1.687014, 6.806934], [2.110098, 3.992317, 6.208904], [3.521544, 6.336126, 17.333267], [4.930381, 0.255853, 16.803674], [3.521544, 1.77492, 18.645313], [4.917913, 4.244515, 18.840851], [3.521544, -1.859888, 19.955394], [4.937012, 0.431378, 20.580062], [3.521544, 2.863011, 21.148694], [4.933961, 5.156952, 21.782706], [3.521544, 1.03217, 0.456134], [4.934343, 3.389474, 1.001525], [3.521544, 5.757376, 1.645642], [4.935072, 8.029241, 2.323568], [3.521544, 2.029527, 3.133515], [4.933635, 4.455329, 3.601694], [3.521544, 6.349942, 5.281123], [4.934577, 0.306883, 4.874935], [3.521544, 2.711741, 16.126188], [4.932863, 4.970225, 15.424615], [3.521544, -1.115544, 14.740507], [4.933432, 1.231655, 14.148641], [3.521544, 3.573792, 13.418665], [4.93364, 5.92597, 12.778934], [3.521544, -0.185284, 12.113634], [4.933925, 2.149428, 11.460633], [3.521544, 4.521724, 10.777628], [4.933015, 6.86181, 10.110805], [3.521544, 0.736311, 9.437112], [4.933061, 3.095304, 8.835458], [3.521544, 5.459014, 8.095419], [4.933198, 7.758729, 7.437781], [3.521544, 1.68672, 6.808532], [4.93299, 3.992317, 6.208904], [6.327023, 6.358709, 17.331388], [7.756972, 0.265753, 16.809875], [6.32754, 1.799273, 18.643135], [7.756972, 4.269251, 18.728547], [6.344659, -1.875383, 19.950278], [7.756972, 0.438317, 20.566072], [6.349425, 2.866247, 21.146995], [7.756972, 5.162743, 21.796141], [6.347033, 1.032713, 0.454831], [7.756972, 3.389805, 0.998842], [6.34354, 5.757877, 1.646775], [7.756972, 8.023039, 2.325185], [6.346681, 2.032912, 3.138732], [7.756972, 4.46105, 3.60209], [6.343824, 6.350905, 5.284601], [7.756972, 0.309021, 4.877042], [6.34441, 2.704146, 16.121128], [7.756972, 4.975182, 15.444839], [6.346081, -1.116992, 14.739227], [7.756972, 1.232231, 14.151732], [6.347052, 3.576065, 13.42439], [7.756972, 5.925207, 12.783597], [6.345208, -0.183433, 12.110209], [7.756972, 2.149609, 11.46058], [6.34462, 4.522859, 10.778659], [7.756972, 6.860721, 10.113496], [6.345184, 0.736072, 9.436045], [7.756972, 3.093263, 8.835556], [6.345138, 5.457168, 8.096146], [7.756972, 7.759749, 7.43889], [6.345577, 1.687014, 6.806934], [7.756972, 3.992938, 6.207333]]}}, {"cell": "Σ9(221) tilt boundary with one Li", "site": "in place of one Al, 0.4 Å from site 5, with like sites only 2.82 Å apart, 14 neighbours at 2.84–3.32 Å and the next at 4.32", "energy_from_the_grain_eV": -0.178, "k_mesh": [6, 6, 2], "energy_eV": -51539.097052824385, "stress_GPa": [[0.6297, -0.0, -0.0], [-0.0, 0.4764, -0.0596], [-0.0, -0.0596, 0.1063]], "total_site_moment_bohr_magnetons": 0.0, "start_made_by": "relaxation in the learned potential PET-OMat", "start_angstrom": {"symbols": ["Al", "Al", "Al", "Al", "Al", "Al", "Al", "Al", "Al", "Al", "Al", "Al", "Al", "Al", "Al", "Al", "Al", "Al", "Al", "Al", "Al", "Al", "Al", "Al", "Al", "Al", "Al", "Al", "Al", "Al", "Al", "Al", "Al", "Al", "Al", "Al", "Al", "Al", "Al", "Al", "Al", "Al", "Al", "Al", "Al", "Al", "Li", "Al", "Al", "Al", "Al", "Al", "Al", "Al", "Al", "Al", "Al", "Al", "Al", "Al", "Al", "Al", "Al", "Al", "Al", "Al", "Al", "Al", "Al", "Al", "Al", "Al", "Al", "Al", "Al", "Al", "Al", "Al", "Al", "Al", "Al", "Al", "Al", "Al", "Al", "Al", "Al", "Al", "Al", "Al", "Al", "Al", "Al", "Al", "Al", "Al"], "cell": [[8.470856, 0.0, 0.0], [0.0, 8.470856, 0.0], [0.0, -1.976533, 22.169873]], "positions": [[0.6969, 6.438829, 17.365651], [2.109283, 0.308144, 16.739322], [0.697787, 1.730755, 18.66334], [2.109858, 4.193842, 18.625587], [0.69965, -2.109036, 19.990482], [2.110253, 0.254933, 20.538546], [0.699513, 2.7357, 21.162603], [2.110814, 4.989455, 21.888498], [0.696909, 0.846376, 0.452686], [2.110168, 3.233452, 0.957468], [0.696052, 5.576372, 1.727999], [2.107148, 7.852058, 2.425091], [0.694463, 1.884821, 2.999757], [2.100124, 4.207149, 3.627677], [0.685002, 6.428688, 4.978547], [2.089376, 0.423028, 4.911197], [0.697594, 2.787575, 16.170117], [2.109842, 5.055385, 15.46555], [0.698319, -1.053693, 14.731435], [2.109554, 1.324455, 14.161223], [0.698071, 3.653207, 13.46229], [2.110299, 5.99922, 12.7904], [0.69832, -0.083312, 12.127599], [2.110152, 2.244195, 11.471156], [0.698592, 4.612139, 10.802063], [2.109832, 6.974345, 10.146937], [0.697735, 0.830797, 9.428142], [2.110161, 3.19112, 8.855653], [0.695702, 5.583598, 8.14769], [2.106301, 7.844755, 7.4102], [0.695457, 1.831222, 6.823305], [2.100298, 4.181066, 6.25019], [3.521544, 6.440566, 17.365783], [4.933805, 0.308144, 16.739322], [3.521544, 1.730667, 18.663101], [4.93323, 4.193842, 18.625587], [3.521544, -2.109372, 19.991435], [4.932834, 0.254933, 20.538546], [3.521544, 2.735232, 21.165249], [4.932274, 4.989455, 21.888498], [3.521544, 0.84617, 0.455003], [4.932919, 3.233452, 0.957468], [3.521544, 5.573865, 1.734552], [4.935939, 7.852058, 2.425091], [3.521544, 1.875782, 3.006469], [4.942964, 4.207149, 3.627677], [3.521544, 6.412897, 4.971545], [4.953711, 0.423028, 4.911197], [3.521544, 2.786219, 16.168349], [4.933246, 5.055385, 15.46555], [3.521544, -1.053332, 14.731912], [4.933533, 1.324455, 14.161223], [3.521544, 3.653648, 13.461411], [4.932788, 5.99922, 12.7904], [3.521544, -0.083712, 12.127049], [4.932935, 2.244195, 11.471156], [3.521544, 4.612023, 10.799215], [4.933255, 6.974345, 10.146937], [3.521544, 0.829961, 9.427169], [4.932926, 3.19112, 8.855653], [3.521544, 5.58336, 8.1421], [4.936786, 7.844755, 7.4102], [3.521544, 1.818814, 6.818742], [4.94279, 4.181066, 6.25019], [6.346188, 6.438829, 17.365651], [7.756972, 0.308538, 16.738005], [6.3453, 1.730755, 18.66334], [7.756972, 4.193246, 18.641999], [6.343437, -2.109036, 19.990482], [7.756972, 0.253655, 20.536793], [6.343574, 2.7357, 21.162603], [7.756972, 4.989739, 21.884762], [6.346178, 0.846376, 0.452686], [7.756972, 3.236386, 0.952794], [6.347035, 5.576372, 1.727999], [7.756972, 7.847325, 2.427415], [6.348624, 1.884821, 2.999757], [7.756972, 4.220651, 3.624393], [6.358085, 6.428688, 4.978547], [7.756972, 0.430138, 4.913266], [6.345493, 2.787575, 16.170117], [7.756972, 5.055206, 15.464254], [6.344768, -1.053693, 14.731435], [7.756972, 1.324081, 14.160162], [6.345016, 3.653207, 13.46229], [7.756972, 5.99933, 12.791909], [6.344768, -0.083312, 12.127599], [7.756972, 2.24435, 11.470357], [6.344495, 4.612139, 10.802063], [7.756972, 6.973762, 10.149995], [6.345352, 0.830797, 9.428142], [7.756972, 3.1942, 8.857694], [6.347386, 5.583598, 8.14769], [7.756972, 7.842455, 7.415001], [6.34763, 1.831222, 6.823305], [7.756972, 4.194833, 6.25045]]}, "relaxed_by_dft_angstrom": {"symbols": ["Al", "Al", "Al", "Al", "Al", "Al", "Al", "Al", "Al", "Al", "Al", "Al", "Al", "Al", "Al", "Al", "Al", "Al", "Al", "Al", "Al", "Al", "Al", "Al", "Al", "Al", "Al", "Al", "Al", "Al", "Al", "Al", "Al", "Al", "Al", "Al", "Al", "Al", "Al", "Al", "Al", "Al", "Al", "Al", "Al", "Al", "Li", "Al", "Al", "Al", "Al", "Al", "Al", "Al", "Al", "Al", "Al", "Al", "Al", "Al", "Al", "Al", "Al", "Al", "Al", "Al", "Al", "Al", "Al", "Al", "Al", "Al", "Al", "Al", "Al", "Al", "Al", "Al", "Al", "Al", "Al", "Al", "Al", "Al", "Al", "Al", "Al", "Al", "Al", "Al", "Al", "Al", "Al", "Al", "Al", "Al"], "cell": [[8.470856, 0.0, 0.0], [0.0, 8.470856, 0.0], [0.0, -1.976533, 22.169873]], "positions": [[0.696502, 6.439009, 17.353802], [2.109679, 0.322602, 16.783565], [0.698881, 1.730537, 18.67832], [2.108093, 4.178803, 18.578019], [0.699904, -2.11981, 19.980427], [2.111142, 0.241791, 20.538838], [0.699208, 2.745925, 21.157474], [2.110585, 5.000325, 21.883], [0.697492, 0.860589, 0.452943], [2.111598, 3.246986, 0.950703], [0.699402, 5.59555, 1.721446], [2.108697, 7.862773, 2.427518], [0.697781, 1.86562, 3.031652], [2.099149, 4.204693, 3.60584], [0.68164, 6.437452, 4.988058], [2.095292, 0.408488, 4.921681], [0.697588, 2.782818, 16.185413], [2.109339, 5.042232, 15.465721], [0.697682, -1.044626, 14.750065], [2.109577, 1.322697, 14.167782], [0.697798, 3.656249, 13.458853], [2.10978, 6.009273, 12.800966], [0.697732, -0.091254, 12.126007], [2.109748, 2.241005, 11.471579], [0.698226, 4.618986, 10.801607], [2.109946, 6.964971, 10.136097], [0.698502, 0.830893, 9.431527], [2.110385, 3.204009, 8.855102], [0.696497, 5.576653, 8.127634], [2.109619, 7.840178, 7.41763], [0.69849, 1.830486, 6.823465], [2.101862, 4.174825, 6.239333], [3.521544, 6.439868, 17.354455], [4.933409, 0.322602, 16.783565], [3.521544, 1.73033, 18.677135], [4.934995, 4.178803, 18.578019], [3.521544, -2.125626, 19.979896], [4.931945, 0.241791, 20.538838], [3.521544, 2.750308, 21.157899], [4.932503, 5.000325, 21.883], [3.521544, 0.860823, 0.454744], [4.931489, 3.246986, 0.950703], [3.521544, 5.590473, 1.728343], [4.934391, 7.862773, 2.427518], [3.521544, 1.854955, 3.039137], [4.943939, 4.204693, 3.60584], [3.521544, 6.398034, 4.944924], [4.947796, 0.408488, 4.921681], [3.521544, 2.780105, 16.182957], [4.933749, 5.042232, 15.465721], [3.521544, -1.043416, 14.749111], [4.933511, 1.322697, 14.167782], [3.521544, 3.656485, 13.457248], [4.933308, 6.009273, 12.800966], [3.521544, -0.091748, 12.125851], [4.93334, 2.241005, 11.471579], [3.521544, 4.619308, 10.799887], [4.933142, 6.964971, 10.136097], [3.521544, 0.832409, 9.429187], [4.932702, 3.204009, 8.855102], [3.521544, 5.573488, 8.126041], [4.933468, 7.840178, 7.41763], [3.521544, 1.822879, 6.81224], [4.941225, 4.174825, 6.239333], [6.346586, 6.439009, 17.353802], [7.756972, 0.322733, 16.780852], [6.344207, 1.730537, 18.67832], [7.756972, 4.180312, 18.59597], [6.343183, -2.11981, 19.980427], [7.756972, 0.244468, 20.543454], [6.343879, 2.745925, 21.157474], [7.756972, 5.002226, 21.879368], [6.345596, 0.860589, 0.452943], [7.756972, 3.246657, 0.950533], [6.343686, 5.59555, 1.721446], [7.756972, 7.851001, 2.438186], [6.345306, 1.86562, 3.031652], [7.756972, 4.216867, 3.603405], [6.361447, 6.437452, 4.988058], [7.756972, 0.43784, 4.919236], [6.3455, 2.782818, 16.185413], [7.756972, 5.041013, 15.464617], [6.345405, -1.044626, 14.750065], [7.756972, 1.322825, 14.166622], [6.34529, 3.656249, 13.458853], [7.756972, 6.010593, 12.802004], [6.345356, -0.091254, 12.126007], [7.756972, 2.242059, 11.469673], [6.344862, 4.618986, 10.801607], [7.756972, 6.96505, 10.138313], [6.344586, 0.830893, 9.431527], [7.756972, 3.200624, 8.856879], [6.346591, 5.576653, 8.127634], [7.756972, 7.835605, 7.411028], [6.344597, 1.830486, 6.823465], [7.756972, 4.171962, 6.24181]]}}, {"cell": "Σ9(221) tilt boundary with one Li", "site": "in place of one Al, 0.0 Å from site 9, with like sites only 2.82 Å apart, 12 neighbours at 2.75–2.89 Å and the next at 3.94", "energy_from_the_grain_eV": 0.044, "k_mesh": [6, 6, 2], "energy_eV": -51538.87816227516, "stress_GPa": [[0.6516, -0.0, -0.0], [-0.0, 0.4106, -0.0689], [-0.0, -0.0689, -0.1855]], "total_site_moment_bohr_magnetons": 0.0, "start_made_by": "relaxation in the learned potential PET-OMat", "start_angstrom": {"symbols": ["Al", "Al", "Al", "Al", "Al", "Al", "Al", "Al", "Al", "Al", "Al", "Al", "Al", "Al", "Al", "Al", "Al", "Al", "Al", "Al", "Al", "Al", "Al", "Al", "Al", "Al", "Al", "Al", "Al", "Li", "Al", "Al", "Al", "Al", "Al", "Al", "Al", "Al", "Al", "Al", "Al", "Al", "Al", "Al", "Al", "Al", "Al", "Al", "Al", "Al", "Al", "Al", "Al", "Al", "Al", "Al", "Al", "Al", "Al", "Al", "Al", "Al", "Al", "Al", "Al", "Al", "Al", "Al", "Al", "Al", "Al", "Al", "Al", "Al", "Al", "Al", "Al", "Al", "Al", "Al", "Al", "Al", "Al", "Al", "Al", "Al", "Al", "Al", "Al", "Al", "Al", "Al", "Al", "Al", "Al", "Al"], "cell": [[8.470856, 0.0, 0.0], [0.0, 8.470856, 0.0], [0.0, -1.976533, 22.169873]], "positions": [[0.698416, 6.232816, 17.343909], [2.109734, 0.181503, 16.875895], [0.698132, 1.938873, 18.611861], [2.109734, 4.370978, 19.011899], [0.698025, -1.685999, 19.929214], [2.109734, 0.596967, 20.561933], [0.697931, 2.981607, 21.180525], [2.109734, 5.303776, 21.771214], [0.697396, 1.177893, 0.437694], [2.109734, 3.500576, 1.028611], [0.697708, 5.886295, 1.645801], [2.109734, 8.169356, 2.278563], [0.697674, 2.117319, 3.200886], [2.109734, 4.546893, 3.595929], [0.696069, 6.31351, 5.322071], [2.109734, 0.259882, 4.859627], [0.698056, 2.583603, 16.03207], [2.109734, 4.87821, 15.409627], [0.69872, -1.201291, 14.764265], [2.109734, 1.120774, 14.122671], [0.698238, 3.485506, 13.387028], [2.109734, 5.845401, 12.772024], [0.697747, -0.276879, 12.103329], [2.109734, 2.065279, 11.446115], [0.696874, 4.446883, 10.765109], [2.109734, 6.791822, 10.084795], [0.69567, 0.664372, 9.422786], [2.109734, 3.026724, 8.824024], [0.69771, 5.399665, 8.076397], [2.109734, 7.720308, 7.41851], [0.702781, 1.622113, 6.794526], [2.109734, 3.925733, 6.180024], [3.521053, 6.232816, 17.343909], [4.933176, 0.182211, 16.873527], [3.521337, 1.938873, 18.611861], [4.933168, 4.371492, 19.010508], [3.521444, -1.685999, 19.929214], [4.933485, 0.597455, 20.560794], [3.521538, 2.981607, 21.180525], [4.933308, 5.305763, 21.772781], [3.522073, 1.177893, 0.437694], [4.933915, 3.501943, 1.026584], [3.521761, 5.886295, 1.645801], [4.932057, 8.169289, 2.284735], [3.521795, 2.117319, 3.200886], [4.932631, 4.546946, 3.598727], [3.523399, 6.31351, 5.322071], [4.933976, 0.266972, 4.868317], [3.521413, 2.583603, 16.03207], [4.933573, 4.87725, 15.413861], [3.520748, -1.201291, 14.764265], [4.932504, 1.121675, 14.120254], [3.521231, 3.485506, 13.387028], [4.933105, 5.841977, 12.783124], [3.521722, -0.276879, 12.103329], [4.932063, 2.062985, 11.43961], [3.522595, 4.446883, 10.765109], [4.937341, 6.782113, 10.111079], [3.523798, 0.664372, 9.422786], [4.932329, 3.031317, 8.817372], [3.521759, 5.399665, 8.076397], [4.934146, 7.701724, 7.440473], [3.516688, 1.622113, 6.794526], [4.935319, 3.914057, 6.175459], [6.345162, 6.233534, 17.343432], [7.757149, 0.182211, 16.873527], [6.345162, 1.93907, 18.612467], [7.757157, 4.371492, 19.010508], [6.345162, -1.6865, 19.929211], [7.75684, 0.597455, 20.560794], [6.345162, 2.982802, 21.180747], [7.757017, 5.305763, 21.772781], [6.345162, 1.175989, 0.434672], [7.75641, 3.501943, 1.026584], [6.345162, 5.888006, 1.648565], [7.758268, 8.169289, 2.284735], [6.345162, 2.116015, 3.191217], [7.757694, 4.546946, 3.598727], [6.345162, 6.31996, 5.31692], [7.756349, 0.266972, 4.868317], [6.345162, 2.582654, 16.03255], [7.756752, 4.87725, 15.413861], [6.345162, -1.198777, 14.76701], [7.757821, 1.121675, 14.120254], [6.345162, 3.482491, 13.389144], [7.75722, 5.841977, 12.783124], [6.345162, -0.275675, 12.105374], [7.758262, 2.062985, 11.43961], [6.345162, 4.439807, 10.767114], [7.752984, 6.782113, 10.111079], [6.345162, 0.667093, 9.430457], [7.757996, 3.031317, 8.817372], [6.345162, 5.381075, 8.086481], [7.756179, 7.701724, 7.440473], [6.345162, 1.627356, 6.798951], [7.755006, 3.914057, 6.175459]]}, "relaxed_by_dft_angstrom": {"symbols": ["Al", "Al", "Al", "Al", "Al", "Al", "Al", "Al", "Al", "Al", "Al", "Al", "Al", "Al", "Al", "Al", "Al", "Al", "Al", "Al", "Al", "Al", "Al", "Al", "Al", "Al", "Al", "Al", "Al", "Li", "Al", "Al", "Al", "Al", "Al", "Al", "Al", "Al", "Al", "Al", "Al", "Al", "Al", "Al", "Al", "Al", "Al", "Al", "Al", "Al", "Al", "Al", "Al", "Al", "Al", "Al", "Al", "Al", "Al", "Al", "Al", "Al", "Al", "Al", "Al", "Al", "Al", "Al", "Al", "Al", "Al", "Al", "Al", "Al", "Al", "Al", "Al", "Al", "Al", "Al", "Al", "Al", "Al", "Al", "Al", "Al", "Al", "Al", "Al", "Al", "Al", "Al", "Al", "Al", "Al", "Al"], "cell": [[8.470856, 0.0, 0.0], [0.0, 8.470856, 0.0], [0.0, -1.976533, 22.169873]], "positions": [[0.698416, 6.232816, 17.343909], [2.109734, 0.181503, 16.875895], [0.698132, 1.938873, 18.611861], [2.109734, 4.370978, 19.011899], [0.698025, -1.685999, 19.929214], [2.109734, 0.596967, 20.561933], [0.697931, 2.981607, 21.180525], [2.109734, 5.303776, 21.771214], [0.697396, 1.177893, 0.437694], [2.109734, 3.500576, 1.028611], [0.697708, 5.886295, 1.645801], [2.109734, 8.169356, 2.278563], [0.697674, 2.117319, 3.200886], [2.109734, 4.546893, 3.595929], [0.696069, 6.31351, 5.322071], [2.109734, 0.259882, 4.859627], [0.698056, 2.583603, 16.03207], [2.109734, 4.87821, 15.409627], [0.69872, -1.201291, 14.764265], [2.109734, 1.120774, 14.122671], [0.698238, 3.485506, 13.387028], [2.109734, 5.845401, 12.772024], [0.697747, -0.276879, 12.103329], [2.109734, 2.065279, 11.446115], [0.696874, 4.446883, 10.765109], [2.109734, 6.791822, 10.084795], [0.69567, 0.664372, 9.422786], [2.109734, 3.026724, 8.824024], [0.69771, 5.399665, 8.076397], [2.109734, 7.720308, 7.41851], [0.702781, 1.622113, 6.794526], [2.109734, 3.925733, 6.180024], [3.521053, 6.232816, 17.343909], [4.933176, 0.182211, 16.873527], [3.521337, 1.938873, 18.611861], [4.933168, 4.371492, 19.010508], [3.521444, -1.685999, 19.929214], [4.933485, 0.597455, 20.560794], [3.521538, 2.981607, 21.180525], [4.933308, 5.305763, 21.772781], [3.522073, 1.177893, 0.437694], [4.933915, 3.501943, 1.026584], [3.521761, 5.886295, 1.645801], [4.932057, 8.169289, 2.284735], [3.521795, 2.117319, 3.200886], [4.932631, 4.546946, 3.598727], [3.523399, 6.31351, 5.322071], [4.933976, 0.266972, 4.868317], [3.521413, 2.583603, 16.03207], [4.933573, 4.87725, 15.413861], [3.520748, -1.201291, 14.764265], [4.932504, 1.121675, 14.120254], [3.521231, 3.485506, 13.387028], [4.933105, 5.841977, 12.783124], [3.521722, -0.276879, 12.103329], [4.932063, 2.062985, 11.43961], [3.522595, 4.446883, 10.765109], [4.937341, 6.782113, 10.111079], [3.523798, 0.664372, 9.422786], [4.932329, 3.031317, 8.817372], [3.521759, 5.399665, 8.076397], [4.934146, 7.701724, 7.440473], [3.516688, 1.622113, 6.794526], [4.935319, 3.914057, 6.175459], [6.345162, 6.233534, 17.343432], [7.757149, 0.182211, 16.873527], [6.345162, 1.93907, 18.612467], [7.757157, 4.371492, 19.010508], [6.345162, -1.6865, 19.929211], [7.75684, 0.597455, 20.560794], [6.345162, 2.982802, 21.180747], [7.757017, 5.305763, 21.772781], [6.345162, 1.175989, 0.434672], [7.75641, 3.501943, 1.026584], [6.345162, 5.888006, 1.648565], [7.758268, 8.169289, 2.284735], [6.345162, 2.116015, 3.191217], [7.757694, 4.546946, 3.598727], [6.345162, 6.31996, 5.31692], [7.756349, 0.266972, 4.868317], [6.345162, 2.582654, 16.03255], [7.756752, 4.87725, 15.413861], [6.345162, -1.198777, 14.76701], [7.757821, 1.121675, 14.120254], [6.345162, 3.482491, 13.389144], [7.75722, 5.841977, 12.783124], [6.345162, -0.275675, 12.105374], [7.758262, 2.062985, 11.43961], [6.345162, 4.439807, 10.767114], [7.752984, 6.782113, 10.111079], [6.345162, 0.667093, 9.430457], [7.757996, 3.031317, 8.817372], [6.345162, 5.381075, 8.086481], [7.756179, 7.701724, 7.440473], [6.345162, 1.627356, 6.798951], [7.755006, 3.914057, 6.175459]]}}, {"cell": "clean Σ5(100) twist boundary", "dft_version": "0.2.0", "k_mesh": [6, 6, 3], "energy_eV": -54036.166328164334, "stress_GPa": [[-0.0822, -0.0, -0.0], [-0.0, -0.0822, -0.0], [-0.0, -0.0, 0.0607]], "total_site_moment_bohr_magnetons": 0.0, "start_made_by": "relaxation in the learned potential PET-OMat", "start_angstrom": {"symbols": ["Al", "Al", "Al", "Al", "Al", "Al", "Al", "Al", "Al", "Al", "Al", "Al", "Al", "Al", "Al", "Al", "Al", "Al", "Al", "Al", "Al", "Al", "Al", "Al", "Al", "Al", "Al", "Al", "Al", "Al", "Al", "Al", "Al", "Al", "Al", "Al", "Al", "Al", "Al", "Al", "Al", "Al", "Al", "Al", "Al", "Al", "Al", "Al", "Al", "Al", "Al", "Al", "Al", "Al", "Al", "Al", "Al", "Al", "Al", "Al", "Al", "Al", "Al", "Al", "Al", "Al", "Al", "Al", "Al", "Al", "Al", "Al", "Al", "Al", "Al", "Al", "Al", "Al", "Al", "Al", "Al", "Al", "Al", "Al", "Al", "Al", "Al", "Al", "Al", "Al", "Al", "Al", "Al", "Al", "Al", "Al", "Al", "Al", "Al", "Al"], "cell": [[8.470856, -2.823619, 0.0], [2.823619, 8.470856, 0.0], [0.0, 0.0, 20.58118]], "positions": [[8.517348, 2.844556, 16.66995], [2.781932, 2.82742, 16.66995], [2.834589, 5.615518, 16.66995], [8.473259, -2.81125, 16.311256], [8.464691, 0.056458, 16.66995], [9.920621, 4.264508, 18.564726], [4.254542, 4.212245, 18.564726], [7.044739, 1.459731, 18.564726], [1.37866, 1.407468, 18.564726], [9.885069, 1.424179, 18.669781], [8.473259, -2.81125, 0.010575], [8.441166, 0.01329, 0.010575], [8.47418, 2.868081, 0.010575], [2.8251, 2.803895, 0.010575], [2.858114, 5.658686, 0.010575], [1.37866, 1.407468, 2.037605], [9.885069, 1.424179, 1.93255], [9.920621, 4.264508, 2.037605], [4.254542, 4.212245, 2.037605], [7.044739, 1.459731, 2.037605], [2.781932, 2.82742, 3.932381], [2.834589, 5.615518, 3.932381], [5.64964, 2.835988, 4.291075], [8.464691, 0.056458, 3.932381], [8.517348, 2.844556, 3.932381], [3.141691, 6.536823, 14.222971], [8.15759, -0.864847, 14.222971], [7.596043, 3.151658, 14.222971], [9.885069, 1.424179, 14.581665], [3.703238, 2.520319, 14.222971], [7.943236, 1.160232, 12.328196], [1.678159, 2.305965, 12.328196], [9.621122, 3.366012, 12.328196], [3.356045, 4.511744, 12.328196], [5.64964, 2.835988, 12.22314], [9.885069, 1.424179, 10.301166], [3.654588, 2.527399, 10.301166], [3.13461, 6.488174, 10.301166], [8.16467, -0.816198, 10.301166], [7.644692, 3.144577, 10.301166], [3.356045, 4.511744, 8.274135], [8.473259, -2.81125, 8.379191], [7.943236, 1.160232, 8.274135], [1.678159, 2.305965, 8.274135], [9.621122, 3.366012, 8.274135], [8.15759, -0.864847, 6.37936], [7.596043, 3.151658, 6.37936], [9.885069, 1.424179, 6.020666], [3.703238, 2.520319, 6.37936], [3.141691, 6.536823, 6.37936], [2.870111, 0.020937, 16.66995], [8.42917, 5.651039, 16.66995], [5.658208, -0.03172, 16.66995], [5.64964, 2.835988, 16.311256], [5.641073, 5.703696, 16.66995], [4.273384, 1.44089, 18.564726], [7.078161, -1.434993, 18.564726], [4.22112, 7.106969, 18.564726], [7.025897, 4.231086, 18.564726], [4.237831, -1.39944, 18.669781], [5.64964, 2.835988, 0.010575], [5.617548, 5.660528, 0.010575], [2.826943, 0.044462, 0.010575], [8.472338, 5.627514, 0.010575], [5.681733, 0.011448, 0.010575], [7.025897, 4.231086, 2.037605], [4.237831, -1.39944, 1.93255], [4.273384, 1.44089, 2.037605], [7.078161, -1.434993, 2.037605], [4.22112, 7.106969, 2.037605], [8.42917, 5.651039, 3.932381], [5.658208, -0.03172, 3.932381], [0.002403, 0.012369, 4.291075], [5.641073, 5.703696, 3.932381], [2.870111, 0.020937, 3.932381], [5.96531, 0.889586, 14.222971], [5.333971, 4.782391, 14.222971], [1.948805, 0.328039, 14.222971], [4.237831, -1.39944, 14.581665], [9.350475, 5.343937, 14.222971], [5.119617, 6.80747, 12.328196], [7.325396, 5.129583, 12.328196], [3.973885, 0.542393, 12.328196], [6.179664, -1.135494, 12.328196], [0.002403, 0.012369, 12.22314], [4.237831, -1.39944, 10.301166], [9.301826, 5.351018, 10.301166], [5.958229, 0.840936, 10.301166], [5.341052, 4.83104, 10.301166], [1.997455, 0.320958, 10.301166], [6.179664, -1.135494, 8.274135], [5.64964, 2.835988, 8.379191], [5.119617, 6.80747, 8.274135], [7.325396, 5.129583, 8.274135], [3.973885, 0.542393, 8.274135], [5.333971, 4.782391, 6.37936], [1.948805, 0.328039, 6.37936], [4.237831, -1.39944, 6.020666], [9.350475, 5.343937, 6.37936], [5.96531, 0.889586, 6.37936]]}, "relaxed_by_dft_angstrom": {"symbols": ["Al", "Al", "Al", "Al", "Al", "Al", "Al", "Al", "Al", "Al", "Al", "Al", "Al", "Al", "Al", "Al", "Al", "Al", "Al", "Al", "Al", "Al", "Al", "Al", "Al", "Al", "Al", "Al", "Al", "Al", "Al", "Al", "Al", "Al", "Al", "Al", "Al", "Al", "Al", "Al", "Al", "Al", "Al", "Al", "Al", "Al", "Al", "Al", "Al", "Al", "Al", "Al", "Al", "Al", "Al", "Al", "Al", "Al", "Al", "Al", "Al", "Al", "Al", "Al", "Al", "Al", "Al", "Al", "Al", "Al", "Al", "Al", "Al", "Al", "Al", "Al", "Al", "Al", "Al", "Al", "Al", "Al", "Al", "Al", "Al", "Al", "Al", "Al", "Al", "Al", "Al", "Al", "Al", "Al", "Al", "Al", "Al", "Al", "Al", "Al"], "cell": [[8.470856, -2.823619, 0.0], [2.823619, 8.470856, 0.0], [0.0, 0.0, 20.58118]], "positions": [[8.516892, 2.835387, 16.662314], [2.782389, 2.836589, 16.662314], [2.825421, 5.615974, 16.662314], [8.473259, -2.811249, 16.359196], [8.47386, 0.056002, 16.662314], [9.909725, 4.260943, 18.573908], [4.250977, 4.223141, 18.573908], [7.048304, 1.448835, 18.573908], [1.389556, 1.411033, 18.573908], [9.885068, 1.424179, 18.658242], [8.473259, -2.811249, 0.010576], [8.453695, 0.012795, 0.010576], [8.473685, 2.855552, 0.010576], [2.825596, 2.816424, 0.010576], [2.845586, 5.659181, 0.010576], [1.389556, 1.411033, 2.028423], [9.885068, 1.424179, 1.944089], [9.909725, 4.260943, 2.028423], [4.250977, 4.223141, 2.028423], [7.048304, 1.448835, 2.028423], [2.782389, 2.836589, 3.940017], [2.825421, 5.615974, 3.940017], [5.64964, 2.835988, 4.243135], [8.47386, 0.056002, 3.940017], [8.516892, 2.835387, 3.940017], [3.134082, 6.541959, 14.230607], [8.165199, -0.869983, 14.230607], [7.590907, 3.144048, 14.230607], [9.885068, 1.424179, 14.533725], [3.708374, 2.527928, 14.230607], [7.933846, 1.153654, 12.319013], [1.684737, 2.296575, 12.319013], [9.614544, 3.375401, 12.319013], [3.365435, 4.518322, 12.319013], [5.64964, 2.835988, 12.234679], [9.885068, 1.424179, 10.301166], [3.66171, 2.53772, 10.301166], [3.12429, 6.495295, 10.301166], [8.174991, -0.823319, 10.301166], [7.637571, 3.134256, 10.301166], [3.365435, 4.518322, 8.283318], [8.473259, -2.811249, 8.367652], [7.933846, 1.153654, 8.283318], [1.684737, 2.296575, 8.283318], [9.614544, 3.375401, 8.283318], [8.165199, -0.869983, 6.371724], [7.590907, 3.144048, 6.371724], [9.885068, 1.424179, 6.068606], [3.708374, 2.527928, 6.371724], [3.134082, 6.541959, 6.371724], [2.869654, 0.011768, 16.662314], [8.429627, 5.660208, 16.662314], [5.649039, -0.031263, 16.662314], [5.64964, 2.835988, 16.359196], [5.650242, 5.703239, 16.662314], [4.262487, 1.437325, 18.573908], [7.074596, -1.424096, 18.573908], [4.224685, 7.096072, 18.573908], [7.036793, 4.234651, 18.573908], [4.237831, -1.39944, 18.658242], [5.64964, 2.835988, 0.010576], [5.630077, 5.660033, 0.010576], [2.826447, 0.031933, 0.010576], [8.472833, 5.640043, 0.010576], [5.669204, 0.011943, 0.010576], [7.036793, 4.234651, 2.028423], [4.237831, -1.39944, 1.944089], [4.262487, 1.437325, 2.028423], [7.074596, -1.424096, 2.028423], [4.224685, 7.096072, 2.028423], [8.429627, 5.660208, 3.940017], [5.649039, -0.031263, 3.940017], [0.002403, 0.01237, 4.243135], [5.650242, 5.703239, 3.940017], [2.869654, 0.011768, 3.940017], [5.957701, 0.894722, 14.230607], [5.34158, 4.777254, 14.230607], [1.943669, 0.32043, 14.230607], [4.237831, -1.39944, 14.533725], [9.355611, 5.351546, 14.230607], [5.110227, 6.800892, 12.319013], [7.331974, 5.120194, 12.319013], [3.967307, 0.551783, 12.319013], [6.189053, -1.128916, 12.319013], [0.002403, 0.01237, 12.234679], [4.237831, -1.39944, 10.301166], [9.308947, 5.361338, 10.301166], [5.947909, 0.848057, 10.301166], [5.351372, 4.823919, 10.301166], [1.990334, 0.310638, 10.301166], [6.189053, -1.128916, 8.283318], [5.64964, 2.835988, 8.367652], [5.110227, 6.800892, 8.283318], [7.331974, 5.120194, 8.283318], [3.967307, 0.551783, 8.283318], [5.34158, 4.777254, 6.371724], [1.943669, 0.32043, 6.371724], [4.237831, -1.39944, 6.068606], [9.355611, 5.351546, 6.371724], [5.957701, 0.894722, 6.371724]]}}, {"cell": "Σ5(100) twist boundary with one Li", "site": "in place of one Al, 0.0 Å from site 2, 12 neighbours at 2.89–2.95 Å and the next at 3.97", "energy_from_the_grain_eV": -0.053, "k_mesh": [6, 6, 3], "energy_eV": -53701.188766932486, "stress_GPa": [[-0.2338, -0.0, 0.0], [-0.0, -0.2338, 0.0], [0.0, 0.0, -0.0113]], "total_site_moment_bohr_magnetons": 0.0, "start_made_by": "relaxation in the learned potential PET-OMat", "start_angstrom": {"symbols": ["Al", "Al", "Al", "Al", "Al", "Al", "Al", "Al", "Al", "Al", "Al", "Al", "Al", "Al", "Al", "Al", "Al", "Al", "Al", "Al", "Al", "Al", "Al", "Al", "Al", "Al", "Al", "Al", "Al", "Al", "Al", "Al", "Al", "Al", "Al", "Al", "Al", "Al", "Al", "Al", "Al", "Al", "Al", "Al", "Al", "Al", "Al", "Al", "Al", "Al", "Al", "Al", "Al", "Al", "Al", "Al", "Al", "Al", "Al", "Al", "Al", "Al", "Al", "Al", "Al", "Al", "Al", "Al", "Al", "Al", "Al", "Al", "Li", "Al", "Al", "Al", "Al", "Al", "Al", "Al", "Al", "Al", "Al", "Al", "Al", "Al", "Al", "Al", "Al", "Al", "Al", "Al", "Al", "Al", "Al", "Al", "Al", "Al", "Al", "Al"], "cell": [[8.470856, -2.823619, 0.0], [2.823619, 8.470856, 0.0], [0.0, 0.0, 20.58118]], "positions": [[8.518075, 2.837713, 16.666258], [2.782641, 2.8412, 16.666258], [2.826504, 5.618989, 16.666215], [8.473976, -2.807781, 16.362647], [8.474212, 0.059924, 16.666215], [9.90977, 4.262851, 18.576426], [4.252079, 4.226411, 18.577097], [7.048637, 1.452502, 18.577097], [1.390945, 1.416061, 18.576426], [9.885785, 1.427647, 18.662921], [8.473976, -2.807781, -0.002296], [8.451964, 0.018112, 0.011901], [8.472935, 2.856651, 0.016044], [2.82778, 2.822262, 0.016044], [2.848752, 5.660802, 0.011901], [1.39367, 1.41861, 2.031768], [9.885785, 1.427647, 1.946117], [9.907045, 4.260302, 2.031768], [4.255406, 4.223472, 2.038317], [7.04531, 1.455442, 2.038317], [2.774179, 2.835894, 3.95713], [2.824241, 5.601084, 3.942761], [5.650357, 2.839457, 4.244656], [8.476475, 0.077829, 3.942761], [8.526537, 2.843019, 3.95713], [3.134407, 6.545164, 14.234567], [8.166309, -0.86625, 14.234567], [7.591925, 3.148291, 14.235306], [9.885785, 1.427647, 14.535088], [3.70879, 2.530622, 14.235306], [7.934711, 1.157338, 12.323627], [1.685729, 2.299676, 12.322466], [9.614986, 3.379238, 12.322466], [3.366004, 4.521575, 12.323627], [5.650357, 2.839457, 12.240663], [9.885785, 1.427647, 10.305262], [3.661845, 2.540541, 10.306351], [3.12483, 6.498993, 10.307462], [8.175885, -0.820079, 10.307462], [7.63887, 3.138373, 10.306351], [3.36966, 4.527945, 8.287468], [8.473976, -2.807781, 8.372358], [7.931055, 1.150969, 8.287468], [1.682888, 2.303514, 8.289724], [9.617827, 3.3754, 8.289724], [8.151557, -0.866219, 6.373598], [7.589012, 3.135164, 6.383184], [9.885785, 1.427647, 6.090995], [3.711703, 2.54375, 6.383184], [3.149159, 6.545132, 6.373598], [2.870825, 0.015602, 16.666215], [8.42989, 5.663311, 16.666215], [5.648613, -0.02826, 16.666258], [5.650357, 2.839457, 16.362964], [5.652102, 5.707174, 16.666258], [4.263403, 1.441179, 18.577097], [7.073753, -1.419956, 18.576426], [4.226962, 7.09887, 18.576426], [7.037311, 4.237735, 18.577097], [4.238548, -1.395971, 18.662921], [5.650357, 2.839457, 0.012401], [5.633163, 5.662035, 0.016044], [2.829013, 0.03785, 0.011901], [8.471702, 5.641063, 0.011901], [5.667552, 0.016879, 0.016044], [7.034371, 4.234408, 2.038317], [4.238548, -1.395971, 1.946117], [4.266343, 1.444505, 2.038317], [7.071204, -1.417231, 2.031768], [4.229511, 7.096145, 2.031768], [8.411986, 5.665575, 3.942761], [5.653919, -0.036721, 3.95713], [0.00312, 0.015838, 4.202011], [5.646796, 5.715635, 3.95713], [2.888729, 0.013339, 3.942761], [5.959192, 0.897889, 14.235306], [5.341523, 4.781024, 14.235306], [1.94465, 0.323507, 14.234567], [4.238548, -1.395971, 14.535088], [9.356064, 5.355407, 14.234567], [5.110576, 6.804086, 12.322466], [7.332476, 5.12381, 12.323627], [3.968239, 0.555104, 12.323627], [6.190138, -1.125172, 12.322466], [0.00312, 0.015838, 12.240403], [4.238548, -1.395971, 10.305262], [9.309893, 5.364984, 10.307462], [5.949275, 0.850943, 10.306351], [5.35144, 4.827971, 10.306351], [1.990822, 0.31393, 10.307462], [6.1863, -1.128013, 8.289724], [5.650357, 2.839457, 8.377593], [5.114414, 6.806926, 8.289724], [7.338845, 5.120154, 8.287468], [3.96187, 0.55876, 8.287468], [5.354651, 4.778111, 6.383184], [1.944682, 0.338258, 6.373598], [4.238548, -1.395971, 6.090995], [9.356032, 5.340655, 6.373598], [5.946064, 0.900802, 6.383184]]}, "relaxed_by_dft_angstrom": {"symbols": ["Al", "Al", "Al", "Al", "Al", "Al", "Al", "Al", "Al", "Al", "Al", "Al", "Al", "Al", "Al", "Al", "Al", "Al", "Al", "Al", "Al", "Al", "Al", "Al", "Al", "Al", "Al", "Al", "Al", "Al", "Al", "Al", "Al", "Al", "Al", "Al", "Al", "Al", "Al", "Al", "Al", "Al", "Al", "Al", "Al", "Al", "Al", "Al", "Al", "Al", "Al", "Al", "Al", "Al", "Al", "Al", "Al", "Al", "Al", "Al", "Al", "Al", "Al", "Al", "Al", "Al", "Al", "Al", "Al", "Al", "Al", "Al", "Li", "Al", "Al", "Al", "Al", "Al", "Al", "Al", "Al", "Al", "Al", "Al", "Al", "Al", "Al", "Al", "Al", "Al", "Al", "Al", "Al", "Al", "Al", "Al", "Al", "Al", "Al", "Al"], "cell": [[8.470856, -2.823619, 0.0], [2.823619, 8.470856, 0.0], [0.0, 0.0, 20.58118]], "positions": [[8.518492, 2.837882, 16.665965], [2.782223, 2.841032, 16.665965], [2.827161, 5.617812, 16.664821], [8.473976, -2.807781, 16.360745], [8.473554, 0.061102, 16.664821], [9.911051, 4.264125, 18.572714], [4.25212, 4.225826, 18.576516], [7.048595, 1.453087, 18.576516], [1.389664, 1.414788, 18.572714], [9.885785, 1.427647, 18.660466], [8.473976, -2.807781, 0.00551], [8.452995, 0.016743, 0.007572], [8.474616, 2.861007, 0.011863], [2.826099, 2.817907, 0.011863], [2.84772, 5.66217, 0.007572], [1.388593, 1.413444, 2.030876], [9.885785, 1.427647, 1.942591], [9.912122, 4.26547, 2.030876], [4.258404, 4.228586, 2.034754], [7.042311, 1.450327, 2.034754], [2.777371, 2.845909, 3.944079], [2.830927, 5.613603, 3.93839], [5.650357, 2.839457, 4.24966], [8.469788, 0.065311, 3.93839], [8.523344, 2.833005, 3.944079], [3.135865, 6.546124, 14.236066], [8.16485, -0.867211, 14.236066], [7.591803, 3.148765, 14.235942], [9.885785, 1.427647, 14.53669], [3.708912, 2.530148, 14.235942], [7.934671, 1.157156, 12.325773], [1.683703, 2.3025, 12.327616], [9.617012, 3.376413, 12.327616], [3.366044, 4.521757, 12.325773], [5.650357, 2.839457, 12.243521], [9.885785, 1.427647, 10.304277], [3.662903, 2.53992, 10.309262], [3.124127, 6.499207, 10.313538], [8.176588, -0.820294, 10.313538], [7.637812, 3.138994, 10.309262], [3.364696, 4.521776, 8.288152], [8.473976, -2.807781, 8.378059], [7.936019, 1.157138, 8.288152], [1.688776, 2.297855, 8.293185], [9.611939, 3.381059, 8.293185], [8.172686, -0.857909, 6.388015], [7.590395, 3.142711, 6.377426], [9.885785, 1.427647, 6.080191], [3.71032, 2.536203, 6.377426], [3.128029, 6.536822, 6.388015], [2.872003, 0.01626, 16.664821], [8.428712, 5.662653, 16.664821], [5.648783, -0.028677, 16.665965], [5.650357, 2.839457, 16.365371], [5.651932, 5.707591, 16.665965], [4.263988, 1.44122, 18.576516], [7.075026, -1.421237, 18.572714], [4.225689, 7.10015, 18.572714], [7.036727, 4.237694, 18.576516], [4.238548, -1.395971, 18.660466], [5.650357, 2.839457, 0.013476], [5.628808, 5.663715, 0.011863], [2.827644, 0.036819, 0.007572], [8.473071, 5.642094, 0.007572], [5.671907, 0.015199, 0.011863], [7.039487, 4.23141, 2.034754], [4.238548, -1.395971, 1.942591], [4.261228, 1.447504, 2.034754], [7.07637, -1.422308, 2.030876], [4.224345, 7.101221, 2.030876], [8.424503, 5.658887, 3.93839], [5.643905, -0.03353, 3.944079], [0.00312, 0.015838, 4.229748], [5.65681, 5.712444, 3.944079], [2.876212, 0.020026, 3.93839], [5.959666, 0.898011, 14.235942], [5.341049, 4.780902, 14.235942], [1.94369, 0.324965, 14.236066], [4.238548, -1.395971, 14.53669], [9.357025, 5.353949, 14.236066], [5.113401, 6.806111, 12.327616], [7.332658, 5.12377, 12.325773], [3.968057, 0.555143, 12.325773], [6.187314, -1.127198, 12.327616], [0.00312, 0.015838, 12.244981], [4.238548, -1.395971, 10.304277], [9.310108, 5.365687, 10.313538], [5.949895, 0.852002, 10.309262], [5.35082, 4.826911, 10.309262], [1.990607, 0.313226, 10.313538], [6.191959, -1.122125, 8.293185], [5.650357, 2.839457, 8.375247], [5.108755, 6.801038, 8.293185], [7.332676, 5.125118, 8.288152], [3.968038, 0.553796, 8.288152], [5.347104, 4.779494, 6.377426], [1.952992, 0.317129, 6.388015], [4.238548, -1.395971, 6.080191], [9.347723, 5.361785, 6.388015], [5.953611, 0.89942, 6.377426]]}}, {"cell": "Σ5(100) twist boundary with one Li", "site": "in place of one Al, 0.0 Å from site 3, with like sites only 2.79 Å apart, 12 neighbours at 2.74–2.96 Å and the next at 3.95", "energy_from_the_grain_eV": -0.051, "k_mesh": [6, 6, 3], "energy_eV": -53701.1866717549, "stress_GPa": [[-0.1343, -0.001, -0.0201], [-0.001, -0.1409, 0.0282], [-0.0201, 0.0282, 0.115]], "total_site_moment_bohr_magnetons": 0.0, "start_made_by": "relaxation in the learned potential PET-OMat", "start_angstrom": {"symbols": ["Al", "Al", "Al", "Al", "Al", "Al", "Al", "Al", "Al", "Al", "Al", "Al", "Al", "Al", "Al", "Al", "Al", "Al", "Al", "Al", "Al", "Al", "Al", "Al", "Al", "Al", "Al", "Al", "Al", "Al", "Al", "Al", "Al", "Al", "Al", "Al", "Al", "Al", "Al", "Al", "Al", "Al", "Li", "Al", "Al", "Al", "Al", "Al", "Al", "Al", "Al", "Al", "Al", "Al", "Al", "Al", "Al", "Al", "Al", "Al", "Al", "Al", "Al", "Al", "Al", "Al", "Al", "Al", "Al", "Al", "Al", "Al", "Al", "Al", "Al", "Al", "Al", "Al", "Al", "Al", "Al", "Al", "Al", "Al", "Al", "Al", "Al", "Al", "Al", "Al", "Al", "Al", "Al", "Al", "Al", "Al", "Al", "Al", "Al", "Al"], "cell": [[8.470856, -2.823619, 0.0], [2.823619, 8.470856, 0.0], [0.0, 0.0, 20.58118]], "positions": [[8.516176, 2.840422, 16.669337], [2.779511, 2.840423, 16.66644], [2.822546, 5.621214, 16.665512], [8.472512, -2.806793, 16.361837], [8.470114, 0.061449, 16.66827], [9.90648, 4.267935, 18.577897], [4.245562, 4.229525, 18.578753], [7.042172, 1.455748, 18.578783], [1.384186, 1.416186, 18.578509], [9.881238, 1.429428, 18.663224], [8.467016, -2.804421, 0.016784], [8.447245, 0.018542, 0.013851], [8.467783, 2.861309, 0.014134], [2.819494, 2.821323, 0.015873], [2.838565, 5.665769, 0.01577], [1.382938, 1.417927, 2.034078], [9.875844, 1.428629, 1.947783], [9.901304, 4.26802, 2.035142], [4.239957, 4.229323, 2.03781], [7.040769, 1.455143, 2.030551], [2.767147, 2.842247, 3.95475], [2.805574, 5.619836, 3.94616], [5.64184, 2.846233, 4.238811], [8.459702, 0.060428, 3.942389], [8.501574, 2.841641, 3.943167], [3.137228, 6.542375, 14.231558], [8.169497, -0.865819, 14.23642], [7.594847, 3.148621, 14.238137], [9.886819, 1.427541, 14.534266], [3.711095, 2.53312, 14.232519], [7.93806, 1.158449, 12.328619], [1.690767, 2.30044, 12.324294], [9.620797, 3.379996, 12.323148], [3.375583, 4.52246, 12.319497], [5.656888, 2.840463, 12.240789], [9.89569, 1.425768, 10.300876], [3.673212, 2.537032, 10.308286], [3.139325, 6.495764, 10.3076], [8.186414, -0.822245, 10.299603], [7.649833, 3.13486, 10.295206], [3.389353, 4.512667, 8.283817], [8.480168, -2.823166, 8.371436], [7.931161, 1.146198, 8.291679], [1.694076, 2.298683, 8.278887], [9.628048, 3.364286, 8.275045], [8.175806, -0.866587, 6.379496], [7.599343, 3.134852, 6.386563], [9.867491, 1.424915, 6.087854], [3.722849, 2.523924, 6.371369], [3.151465, 6.532096, 6.371783], [2.867135, 0.016858, 16.667949], [8.427627, 5.664936, 16.667328], [5.644203, -0.026821, 16.668758], [5.647007, 2.840402, 16.363098], [5.647862, 5.70838, 16.668165], [4.257516, 1.443624, 18.579898], [7.06898, -1.417656, 18.579515], [4.219799, 7.102382, 18.578641], [7.031542, 4.24071, 18.579092], [4.232391, -1.39385, 18.664281], [5.64235, 2.843024, 0.016749], [5.622512, 5.665415, 0.017161], [2.819759, 0.036468, 0.016711], [8.466271, 5.64536, 0.015197], [5.661782, 0.017762, 0.017675], [7.028813, 4.242971, 2.032842], [4.230091, -1.393669, 1.950441], [4.254142, 1.445307, 2.037478], [7.065872, -1.418109, 2.034357], [4.214817, 7.101919, 2.035424], [8.421404, 5.666688, 3.946641], [5.639814, -0.021162, 3.948158], [-0.000383, 0.022316, 4.252805], [5.636942, 5.711038, 3.94706], [2.861428, 0.017541, 3.94466], [5.960775, 0.897768, 14.238697], [5.347711, 4.780206, 14.235285], [1.945794, 0.323677, 14.23375], [4.23997, -1.397989, 14.536356], [9.359636, 5.355751, 14.234228], [5.117279, 6.805499, 12.325328], [7.338655, 5.121657, 12.321696], [3.972611, 0.556748, 12.323993], [6.194527, -1.12632, 12.32452], [0.007795, 0.018975, 12.236567], [4.241936, -1.396292, 10.307468], [9.317839, 5.364155, 10.30806], [5.951607, 0.847412, 10.310019], [5.365415, 4.826667, 10.304599], [1.998602, 0.309004, 10.305257], [6.203718, -1.121835, 8.283734], [5.669479, 2.829765, 8.37168], [5.120662, 6.795825, 8.288632], [7.349179, 5.128553, 8.285663], [3.969798, 0.555859, 8.286073], [5.366254, 4.773657, 6.377242], [1.947706, 0.308563, 6.379572], [4.242167, -1.388689, 6.070954], [9.366454, 5.355528, 6.370382], [5.981924, 0.900379, 6.38065]]}, "relaxed_by_dft_angstrom": {"symbols": ["Al", "Al", "Al", "Al", "Al", "Al", "Al", "Al", "Al", "Al", "Al", "Al", "Al", "Al", "Al", "Al", "Al", "Al", "Al", "Al", "Al", "Al", "Al", "Al", "Al", "Al", "Al", "Al", "Al", "Al", "Al", "Al", "Al", "Al", "Al", "Al", "Al", "Al", "Al", "Al", "Al", "Al", "Li", "Al", "Al", "Al", "Al", "Al", "Al", "Al", "Al", "Al", "Al", "Al", "Al", "Al", "Al", "Al", "Al", "Al", "Al", "Al", "Al", "Al", "Al", "Al", "Al", "Al", "Al", "Al", "Al", "Al", "Al", "Al", "Al", "Al", "Al", "Al", "Al", "Al", "Al", "Al", "Al", "Al", "Al", "Al", "Al", "Al", "Al", "Al", "Al", "Al", "Al", "Al", "Al", "Al", "Al", "Al", "Al", "Al"], "cell": [[8.470856, -2.823619, 0.0], [2.823619, 8.470856, 0.0], [0.0, 0.0, 20.58118]], "positions": [[8.513045, 2.839377, 16.670735], [2.775988, 2.841897, 16.663196], [2.819626, 5.622084, 16.666612], [8.469079, -2.80418, 16.365261], [8.466171, 0.063639, 16.667039], [9.904238, 4.265823, 18.579525], [4.245877, 4.227974, 18.576733], [7.042643, 1.454628, 18.580784], [1.383524, 1.41656, 18.577533], [9.87904, 1.428124, 18.663196], [8.466349, -2.805015, 0.01575], [8.445567, 0.018975, 0.014338], [8.466347, 2.862485, 0.016177], [2.817807, 2.822043, 0.016624], [2.838689, 5.663322, 0.015857], [1.380617, 1.417452, 2.035705], [9.875934, 1.42943, 1.948454], [9.901477, 4.269456, 2.034498], [4.244315, 4.228372, 2.036685], [7.03952, 1.455758, 2.031644], [2.77525, 2.841656, 3.947849], [2.813482, 5.622745, 3.940252], [5.648404, 2.845281, 4.249575], [8.46538, 0.0648, 3.944065], [8.508091, 2.844302, 3.942835], [3.14016, 6.544928, 14.232951], [8.172368, -0.869147, 14.236092], [7.593956, 3.150363, 14.2384], [9.886886, 1.428897, 14.539952], [3.713167, 2.531102, 14.233167], [7.940746, 1.15546, 12.329252], [1.691271, 2.298785, 12.323481], [9.619386, 3.376257, 12.324567], [3.367929, 4.520608, 12.321188], [5.655544, 2.836461, 12.241816], [9.882352, 1.421926, 10.299433], [3.670582, 2.538014, 10.303917], [3.134629, 6.490578, 10.304425], [8.181292, -0.818862, 10.295546], [7.646429, 3.126491, 10.299397], [3.382949, 4.513054, 8.286948], [8.476732, -2.819118, 8.367175], [7.941747, 1.14797, 8.282344], [1.687294, 2.302487, 8.285489], [9.622431, 3.360624, 8.284468], [8.172938, -0.859283, 6.385419], [7.604997, 3.125739, 6.391182], [9.895208, 1.424234, 6.078116], [3.722397, 2.525085, 6.375156], [3.15226, 6.534882, 6.372487], [2.86539, 0.016941, 16.670113], [8.423687, 5.664159, 16.664944], [5.64319, -0.026381, 16.670606], [5.646747, 2.841689, 16.367108], [5.645269, 5.709225, 16.666633], [4.25685, 1.444722, 18.57889], [7.068865, -1.41972, 18.577924], [4.217762, 7.100949, 18.578183], [7.031199, 4.240487, 18.578222], [4.232279, -1.39421, 18.663686], [5.642607, 2.843806, 0.0169], [5.622447, 5.666464, 0.015088], [2.819538, 0.038716, 0.015744], [8.465852, 5.646583, 0.016209], [5.662, 0.018173, 0.0153], [7.028348, 4.242529, 2.03699], [4.230279, -1.393166, 1.950216], [4.2546, 1.445362, 2.03529], [7.067168, -1.415841, 2.036117], [4.215348, 7.101004, 2.032709], [8.42214, 5.672656, 3.945527], [5.638844, -0.017337, 3.9471], [-0.004861, 0.025206, 4.250766], [5.638283, 5.714314, 3.948188], [2.857652, 0.017764, 3.94], [5.965673, 0.898029, 14.240336], [5.346174, 4.780754, 14.233284], [1.948368, 0.323926, 14.233743], [4.240874, -1.394641, 14.535685], [9.361189, 5.35381, 14.234067], [5.118725, 6.802918, 12.324066], [7.337547, 5.119836, 12.321977], [3.97704, 0.551462, 12.325017], [6.196697, -1.127884, 12.325158], [0.009838, 0.015954, 12.235587], [4.244997, -1.393365, 10.304357], [9.315662, 5.360057, 10.303049], [5.960736, 0.8489, 10.30329], [5.36299, 4.82441, 10.305285], [1.99404, 0.311365, 10.303364], [6.201805, -1.123506, 8.283472], [5.672642, 2.827162, 8.372502], [5.122635, 6.802669, 8.285949], [7.347066, 5.125051, 8.286694], [3.973098, 0.555148, 8.283712], [5.366213, 4.776183, 6.381123], [1.943722, 0.320845, 6.376705], [4.242568, -1.387898, 6.074375], [9.36391, 5.344958, 6.372347], [5.982433, 0.895774, 6.387962]]}}, {"cell": "Σ5(100) twist boundary with one Li", "site": "in place of one Al, 0.0 Å from site 5, 12 neighbours at 2.82 Å and the next at 3.98", "energy_from_the_grain_eV": 0.037, "k_mesh": [6, 6, 3], "energy_eV": -53701.09859648942, "stress_GPa": [[-0.1407, -0.0, -0.0], [-0.0, -0.1407, -0.0], [-0.0, -0.0, 0.0978]], "total_site_moment_bohr_magnetons": 0.0, "start_made_by": "relaxation in the learned potential PET-OMat", "start_angstrom": {"symbols": ["Al", "Al", "Al", "Al", "Al", "Al", "Al", "Al", "Al", "Al", "Li", "Al", "Al", "Al", "Al", "Al", "Al", "Al", "Al", "Al", "Al", "Al", "Al", "Al", "Al", "Al", "Al", "Al", "Al", "Al", "Al", "Al", "Al", "Al", "Al", "Al", "Al", "Al", "Al", "Al", "Al", "Al", "Al", "Al", "Al", "Al", "Al", "Al", "Al", "Al", "Al", "Al", "Al", "Al", "Al", "Al", "Al", "Al", "Al", "Al", "Al", "Al", "Al", "Al", "Al", "Al", "Al", "Al", "Al", "Al", "Al", "Al", "Al", "Al", "Al", "Al", "Al", "Al", "Al", "Al", "Al", "Al", "Al", "Al", "Al", "Al", "Al", "Al", "Al", "Al", "Al", "Al", "Al", "Al", "Al", "Al", "Al", "Al", "Al", "Al"], "cell": [[8.470856, -2.823619, 0.0], [2.823619, 8.470856, 0.0], [0.0, 0.0, 20.58118]], "positions": [[8.520908, 2.842708, 16.667618], [2.779808, 2.836206, 16.667618], [2.827168, 5.613537, 16.660501], [8.473976, -2.807781, 16.352019], [8.473548, 0.065376, 16.660501], [9.915677, 4.264239, 18.580118], [4.252255, 4.224424, 18.57652], [7.048462, 1.454489, 18.57652], [1.385038, 1.414673, 18.580118], [9.885786, 1.427647, 18.663108], [8.473976, -2.807781, 0.015318], [8.451684, 0.01516, 0.015318], [8.472874, 2.856996, 0.015318], [2.827841, 2.821917, 0.015318], [2.849032, 5.663754, 0.015318], [1.385038, 1.414673, 2.031697], [9.885786, 1.427647, 1.948708], [9.915677, 4.264239, 2.031697], [4.252255, 4.224424, 2.035295], [7.048462, 1.454489, 2.035295], [2.779808, 2.836206, 3.944196], [2.827168, 5.613537, 3.951313], [5.650358, 2.839457, 4.249478], [8.473548, 0.065376, 3.951313], [8.520908, 2.842708, 3.944196], [3.136312, 6.546309, 14.232626], [8.164404, -0.867395, 14.232626], [7.591776, 3.14667, 14.235849], [9.885786, 1.427647, 14.537901], [3.708939, 2.532244, 14.235849], [7.933488, 1.15698, 12.323128], [1.685277, 2.301101, 12.322824], [9.615439, 3.377813, 12.322824], [3.367227, 4.521934, 12.323128], [5.650358, 2.839457, 12.239369], [9.885786, 1.427647, 10.305908], [3.662635, 2.54121, 10.305908], [3.125403, 6.498213, 10.305908], [8.175312, -0.8193, 10.305908], [7.63808, 3.137704, 10.305908], [3.367227, 4.521934, 8.288688], [8.473976, -2.807781, 8.374931], [7.933488, 1.15698, 8.288688], [1.685277, 2.301101, 8.288991], [9.615439, 3.377813, 8.288991], [8.164404, -0.867395, 6.379189], [7.591776, 3.14667, 6.375965], [9.885786, 1.427647, 6.073914], [3.708939, 2.532244, 6.375965], [3.136312, 6.546309, 6.379189], [2.876276, 0.016267, 16.660501], [8.424439, 5.662647, 16.660501], [5.653608, -0.031092, 16.667618], [5.650358, 2.839457, 16.362338], [5.647107, 5.710006, 16.667618], [4.26539, 1.441354, 18.57652], [7.075141, -1.425863, 18.580118], [4.225574, 7.104776, 18.580118], [7.035324, 4.23756, 18.57652], [4.238548, -1.395971, 18.663108], [5.650358, 2.839457, 0.015318], [5.632818, 5.661975, 0.015318], [2.82606, 0.038131, 0.015318], [8.474655, 5.640783, 0.015318], [5.667897, 0.016939, 0.015318], [7.035324, 4.23756, 2.035295], [4.238548, -1.395971, 1.948708], [4.26539, 1.441354, 2.035295], [7.075141, -1.425863, 2.031697], [4.225574, 7.104776, 2.031697], [8.424439, 5.662647, 3.951313], [5.653608, -0.031092, 3.944196], [0.00312, 0.015838, 4.259796], [5.647107, 5.710006, 3.944196], [2.876276, 0.016267, 3.951313], [5.95757, 0.898038, 14.235849], [5.343145, 4.780876, 14.235849], [1.943506, 0.325411, 14.232626], [4.238548, -1.395971, 14.537901], [9.357209, 5.353503, 14.232626], [5.112001, 6.804538, 12.322824], [7.332834, 5.122588, 12.323128], [3.967881, 0.556327, 12.323128], [6.188713, -1.125624, 12.322824], [0.00312, 0.015838, 12.236885], [4.238548, -1.395971, 10.305908], [9.309113, 5.36441, 10.305908], [5.948606, 0.851734, 10.305908], [5.35211, 4.82718, 10.305908], [1.991602, 0.314503, 10.305908], [6.188713, -1.125624, 8.288991], [5.650358, 2.839457, 8.372447], [5.112001, 6.804538, 8.288991], [7.332834, 5.122588, 8.288688], [3.967881, 0.556327, 8.288688], [5.343145, 4.780876, 6.375965], [1.943506, 0.325411, 6.379189], [4.238548, -1.395971, 6.073914], [9.357209, 5.353503, 6.379189], [5.95757, 0.898038, 6.375965]]}, "relaxed_by_dft_angstrom": {"symbols": ["Al", "Al", "Al", "Al", "Al", "Al", "Al", "Al", "Al", "Al", "Li", "Al", "Al", "Al", "Al", "Al", "Al", "Al", "Al", "Al", "Al", "Al", "Al", "Al", "Al", "Al", "Al", "Al", "Al", "Al", "Al", "Al", "Al", "Al", "Al", "Al", "Al", "Al", "Al", "Al", "Al", "Al", "Al", "Al", "Al", "Al", "Al", "Al", "Al", "Al", "Al", "Al", "Al", "Al", "Al", "Al", "Al", "Al", "Al", "Al", "Al", "Al", "Al", "Al", "Al", "Al", "Al", "Al", "Al", "Al", "Al", "Al", "Al", "Al", "Al", "Al", "Al", "Al", "Al", "Al", "Al", "Al", "Al", "Al", "Al", "Al", "Al", "Al", "Al", "Al", "Al", "Al", "Al", "Al", "Al", "Al", "Al", "Al", "Al", "Al"], "cell": [[8.470856, -2.823619, 0.0], [2.823619, 8.470856, 0.0], [0.0, 0.0, 20.58118]], "positions": [[8.520907, 2.842708, 16.667619], [2.779808, 2.836206, 16.667619], [2.827168, 5.613538, 16.660502], [8.473976, -2.807781, 16.352019], [8.473548, 0.065376, 16.660502], [9.915677, 4.26424, 18.580118], [4.252254, 4.224424, 18.57652], [7.048461, 1.45449, 18.57652], [1.385038, 1.414674, 18.580118], [9.885786, 1.427647, 18.663108], [8.473976, -2.807781, 0.015318], [8.451684, 0.01516, 0.015318], [8.472875, 2.856996, 0.015318], [2.82784, 2.821917, 0.015318], [2.849032, 5.663754, 0.015318], [1.385038, 1.414674, 2.031697], [9.885786, 1.427647, 1.948708], [9.915677, 4.26424, 2.031697], [4.252254, 4.224424, 2.035295], [7.048461, 1.45449, 2.035295], [2.779808, 2.836206, 3.944197], [2.827168, 5.613538, 3.951314], [5.650358, 2.839457, 4.249478], [8.473548, 0.065376, 3.951314], [8.520907, 2.842708, 3.944197], [3.136312, 6.546309, 14.232626], [8.164404, -0.867395, 14.232626], [7.591776, 3.14667, 14.23585], [9.885786, 1.427647, 14.537901], [3.708939, 2.532244, 14.23585], [7.933488, 1.15698, 12.323128], [1.685277, 2.301101, 12.322824], [9.615439, 3.377813, 12.322824], [3.367227, 4.521934, 12.323128], [5.650358, 2.839457, 12.239369], [9.885786, 1.427647, 10.305908], [3.662635, 2.541209, 10.305908], [3.125404, 6.498213, 10.305908], [8.175312, -0.819299, 10.305908], [7.63808, 3.137704, 10.305908], [3.367227, 4.521934, 8.288688], [8.473976, -2.807781, 8.374931], [7.933488, 1.15698, 8.288688], [1.685277, 2.301101, 8.288991], [9.615439, 3.377813, 8.288991], [8.164404, -0.867395, 6.379189], [7.591776, 3.14667, 6.375966], [9.885786, 1.427647, 6.073914], [3.708939, 2.532244, 6.375966], [3.136312, 6.546309, 6.379189], [2.876277, 0.016267, 16.660502], [8.424439, 5.662647, 16.660502], [5.653608, -0.031093, 16.667619], [5.650358, 2.839457, 16.362338], [5.647107, 5.710006, 16.667619], [4.26539, 1.441354, 18.57652], [7.075141, -1.425863, 18.580118], [4.225574, 7.104776, 18.580118], [7.035325, 4.23756, 18.57652], [4.238548, -1.395971, 18.663108], [5.650358, 2.839457, 0.015318], [5.632818, 5.661974, 0.015318], [2.82606, 0.038131, 0.015318], [8.474655, 5.640783, 0.015318], [5.667897, 0.01694, 0.015318], [7.035325, 4.23756, 2.035295], [4.238548, -1.395971, 1.948708], [4.26539, 1.441354, 2.035295], [7.075141, -1.425863, 2.031697], [4.225574, 7.104776, 2.031697], [8.424439, 5.662647, 3.951314], [5.653608, -0.031093, 3.944197], [0.00312, 0.015838, 4.259796], [5.647107, 5.710006, 3.944197], [2.876277, 0.016267, 3.951314], [5.95757, 0.898038, 14.23585], [5.343145, 4.780876, 14.23585], [1.943506, 0.325411, 14.232626], [4.238548, -1.395971, 14.537901], [9.357209, 5.353503, 14.232626], [5.112002, 6.804538, 12.322824], [7.332834, 5.122587, 12.323128], [3.967881, 0.556326, 12.323128], [6.188714, -1.125624, 12.322824], [0.00312, 0.015838, 12.236885], [4.238548, -1.395971, 10.305908], [9.309114, 5.364411, 10.305908], [5.948605, 0.851734, 10.305908], [5.35211, 4.82718, 10.305908], [1.991602, 0.314503, 10.305908], [6.188714, -1.125624, 8.288991], [5.650358, 2.839457, 8.372447], [5.112002, 6.804538, 8.288991], [7.332834, 5.122587, 8.288688], [3.967881, 0.556326, 8.288688], [5.343145, 4.780876, 6.375966], [1.943506, 0.325411, 6.379189], [4.238548, -1.395971, 6.073914], [9.357209, 5.353503, 6.379189], [5.95757, 0.898038, 6.375966]]}}], "run_times": ["r²SCAN equation of state in the DFT code (1 atoms): 5 s on 16 vCPUs (AMD EPYC).", "vibrations with the learned potential PET-OMat (108 atoms): 67 s on 16 vCPUs (Intel Xeon).", "search for sites, and vibrations, with the learned potential PET-OMat, 4 runs (88 to 108 atoms): 91 to 204 s each on 16 vCPUs (AMD EPYC, Intel Xeon).", "r²SCAN relaxation, 15 runs (88 to 108 atoms): 35 to 1,004 s each on 16 vCPUs (AMD EPYC, Intel Xeon).", "search for the boundary's structure with the learned potential PET-OMat, 3 runs (88 to 100 atoms): 37 to 52 s each on 16 vCPUs (Intel Xeon)."]}